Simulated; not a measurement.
{"series": "Single H atoms in oxygen vacancies in amorphous In–W oxides", "what_changes": "W's share of the cations, with the O that keeps every cation fully oxidised, and the cells' size and rate of cooling where the members' names differ in them. Size alone can do as much as a cation, since In-rich cells of 60 metal atoms quenched 2 to 3% denser than those of 72. Films of In, Ga and Zn alone, but for In₂O₃ in its smaller cells, were quenched by another version of the learned potential", "about": "These values are gathered from the members' own records, and the series may have further members that aren't given here. A pair of members is compared in the methods that have both. The methods disagree on it if two put it in opposite orders, each by more than any stated margin, and it's otherwise too close to tell if one is within that margin. Signs are counted likewise. A percentage is null where the mean size is within the margin. Agreement between methods doesn't show that they're right.", "quantities": [{"quantity": "the share of sites that aren't at charge +1 with the Fermi level at the conduction edge, before any hop, in %", "methods_and_checks": [{"for": ["In₂O₃, in cells of 150 atoms, cooled at 30 K/ps"], "about": "Plane-wave PAW DFT, in periodic amorphous cells of 52 to 72 metal atoms that a learned potential quenched and r²SCAN relaxed. r²SCAN found the structures, and the hybrids are single points there. DD-PBE0 has 1/ε∞ of exact exchange, and HISS is a double range-separated hybrid. \"HSE06, relaxed\" is no single point, but has each structure converged again in HSE06. At each charge DFT relaxed starting structures about the site, and for a full shell that stayed there a learned potential proposed more. The lowest form at the site was taken, which needn't be the lowest in the cell. Where hops were searched, it then settled, step by step, into any lower minimum that it reaches with its electrons kept, either over less than 0.2 eV or, if that minimum is no hop away, by a way no higher than its lowest hop. Values are for the settled form unless they say otherwise. Only forms with the H on metal were searched, and a hydroxyl beside trapped electrons may lie lower, as one did by 1.1 eV in r²SCAN in a cell of amorphous SnO₂. Further electrons count as the defect's if a metal within 4.2 Å of the H has a good share of them, so their trap may be a new bond beside it. Some starts at −1 moved metals, an O or the H by 1 to 3 Å to make room for one, and how fast such a form arises is unknown. The learned potential followed up only the first round of those starts, and only where that gave a new or lower form. A formation energy has the Fermi level at the conduction edge, counts O from ½O₂ and H from ½H₂ at rest, and has Kumagai and Oba's correction for a charge's images. A level (q/q′) is the Fermi level at which those charges tie. Levels are counted from the same method's conduction edge in the perfect cell, with its atoms at rest, so a negative one is in the gap and a positive one in the band. A site that traps nothing in r²SCAN counts as a donor in the hybrids too, in which no search was made. A random sample of defects was repeated, across some tens of amorphous oxides of In or Sn with various other cations. From each method's conduction edge, 136 levels lay on average 0.53 eV higher in r²SCAN than in the RPA with G₀W₀'s edge, and 0.38 higher in HSE06 (20 and 14% of G₀W₀'s gap). DD-PBE0's and HISS's differed from the RPA's by 2 and 4% of it (root mean squares), though their gaps are 19 and 23% wider. None of those was a one-electron level, or that of a hydroxyl's own search. Shallow forms may ionise in a larger cell. Nothing that this method gives for defects in this film has been checked against measurements. Against six measured amorphous oxides with Sn or Mg, HSE06's gaps were on average 31% too narrow, and HISS's and DD-PBE0's 12 and 15% off (root mean squares). What follows is of the same method in oxides of In, Ga and Zn alone. We found no measured thermodynamic level or formation energy of this defect in an amorphous film, so those and their trends with composition are unchecked. In crystalline ZnO, r²SCAN makes H on an O site a shallow donor, as is observed. Five of hydrogen's harmonic wavenumbers in crystalline ZnO and In₂O₃ were 5.3% from measured ones in r²SCAN (root mean square, with the stretches' anharmonicity taken out), which just misses our bar of 5%. This defect's two were 8% low and 5% high. HSE06's gap of amorphous InGaZnO₄ is 21% under measured ones, and DD-PBE0's and HISS's are 8 to 9% over."}, {"for": ["In:W = 14:1, in cells of 156 atoms, cooled at 30 K/ps", "In:W = 5:1, in cells of 165 atoms, cooled at 30 K/ps"], "about": "Plane-wave PAW DFT, in periodic amorphous cells of 52 to 72 metal atoms that a learned potential quenched and r²SCAN relaxed. r²SCAN found the structures, and the hybrids are single points there. DD-PBE0 has 1/ε∞ of exact exchange, and HISS is a double range-separated hybrid. \"HSE06, relaxed\" is no single point, but has each structure converged again in HSE06. At each charge DFT relaxed starting structures about the site, and for a full shell that stayed there a learned potential proposed more. The lowest form at the site was taken, which needn't be the lowest in the cell. Where hops were searched, it then settled, step by step, into any lower minimum that it reaches with its electrons kept, either over less than 0.2 eV or, if that minimum is no hop away, by a way no higher than its lowest hop. Values are for the settled form unless they say otherwise. No search was made for single electrons on one or two W ions, which r²SCAN may not hold. Only forms with the H on metal were searched, and a hydroxyl beside trapped electrons may lie lower, as one did by 1.1 eV in r²SCAN in a cell of amorphous SnO₂. Further electrons count as the defect's if a metal within 4.2 Å of the H has a good share of them, so their trap may be a new bond beside it. Some starts at −1 moved metals, an O or the H by 1 to 3 Å to make room for one, and how fast such a form arises is unknown. The learned potential followed up only the first round of those starts, and only where that gave a new or lower form. A formation energy has the Fermi level at the conduction edge, counts O from ½O₂ and H from ½H₂ at rest, and has Kumagai and Oba's correction for a charge's images. A level (q/q′) is the Fermi level at which those charges tie. Levels are counted from the same method's conduction edge in the perfect cell, with its atoms at rest, so a negative one is in the gap and a positive one in the band. A site that traps nothing in r²SCAN counts as a donor in the hybrids too, in which no search was made. A random sample of defects was repeated, across some tens of amorphous oxides of In or Sn with various other cations. From each method's conduction edge, 136 levels lay on average 0.53 eV higher in r²SCAN than in the RPA with G₀W₀'s edge, and 0.38 higher in HSE06 (20 and 14% of G₀W₀'s gap). DD-PBE0's and HISS's differed from the RPA's by 2 and 4% of it (root mean squares), though their gaps are 19 and 23% wider. None of those was a one-electron level, or that of a hydroxyl's own search. Shallow forms may ionise in a larger cell. Nothing that this method gives for defects in this film has been checked against measurements. Against six measured amorphous oxides with Sn or Mg, HSE06's gaps were on average 31% too narrow, and HISS's and DD-PBE0's 12 and 15% off (root mean squares). What follows is of the same method in oxides of In, Ga and Zn alone. We found no measured thermodynamic level or formation energy of this defect in an amorphous film, so those and their trends with composition are unchecked. In crystalline ZnO, r²SCAN makes H on an O site a shallow donor, as is observed. Five of hydrogen's harmonic wavenumbers in crystalline ZnO and In₂O₃ were 5.3% from measured ones in r²SCAN (root mean square, with the stretches' anharmonicity taken out), which just misses our bar of 5%. This defect's two were 8% low and 5% high. HSE06's gap of amorphous InGaZnO₄ is 21% under measured ones, and DD-PBE0's and HISS's are 8 to 9% over."}], "members": [{"member": "In₂O₃, in cells of 150 atoms, cooled at 30 K/ps", "note": "Of 12 sites.", "r²SCAN": 0.0, "HSE06": 0.0, "DD-PBE0": 0.0, "HISS": 0.0}, {"member": "In:W = 14:1, in cells of 156 atoms, cooled at 30 K/ps", "note": "Of 12 sites.", "r²SCAN": 0.0, "HSE06": 0.0, "DD-PBE0": 0.0, "HISS": 0.0}, {"member": "In:W = 5:1, in cells of 165 atoms, cooled at 30 K/ps", "note": "Of 12 sites.", "r²SCAN": 0.0, "HSE06": 0.0, "DD-PBE0": 42.0}]}, {"quantity": "the mean over sites of the formation energy at charge +1, in eV", "methods_and_checks": [{"for": ["In₂O₃, in cells of 150 atoms, cooled at 30 K/ps"], "about": "Plane-wave PAW DFT, in periodic amorphous cells of 52 to 72 metal atoms that a learned potential quenched and r²SCAN relaxed. r²SCAN found the structures, and the hybrids are single points there. DD-PBE0 has 1/ε∞ of exact exchange, and HISS is a double range-separated hybrid. \"HSE06, relaxed\" is no single point, but has each structure converged again in HSE06. At each charge DFT relaxed starting structures about the site, and for a full shell that stayed there a learned potential proposed more. The lowest form at the site was taken, which needn't be the lowest in the cell. Where hops were searched, it then settled, step by step, into any lower minimum that it reaches with its electrons kept, either over less than 0.2 eV or, if that minimum is no hop away, by a way no higher than its lowest hop. Values are for the settled form unless they say otherwise. Only forms with the H on metal were searched, and a hydroxyl beside trapped electrons may lie lower, as one did by 1.1 eV in r²SCAN in a cell of amorphous SnO₂. Further electrons count as the defect's if a metal within 4.2 Å of the H has a good share of them, so their trap may be a new bond beside it. Some starts at −1 moved metals, an O or the H by 1 to 3 Å to make room for one, and how fast such a form arises is unknown. The learned potential followed up only the first round of those starts, and only where that gave a new or lower form. A formation energy has the Fermi level at the conduction edge, counts O from ½O₂ and H from ½H₂ at rest, and has Kumagai and Oba's correction for a charge's images. A level (q/q′) is the Fermi level at which those charges tie. Levels are counted from the same method's conduction edge in the perfect cell, with its atoms at rest, so a negative one is in the gap and a positive one in the band. A site that has no such form, as one that traps nothing, has no value. Two sites of a cell that give the same values, as where they lead to one form, count once. The methods share their sites, so they can agree on a difference that is only the sites' scatter, and the margin is only about one standard error of a difference. A random sample of defects was repeated, across some tens of amorphous oxides of In or Sn with various other cations. From each method's conduction edge, 136 levels lay on average 0.53 eV higher in r²SCAN than in the RPA with G₀W₀'s edge, and 0.38 higher in HSE06 (20 and 14% of G₀W₀'s gap). DD-PBE0's and HISS's differed from the RPA's by 2 and 4% of it (root mean squares), though their gaps are 19 and 23% wider. None of those was a one-electron level, or that of a hydroxyl's own search. Shallow forms may ionise in a larger cell. Nothing that this method gives for defects in this film has been checked against measurements. Against six measured amorphous oxides with Sn or Mg, HSE06's gaps were on average 31% too narrow, and HISS's and DD-PBE0's 12 and 15% off (root mean squares). What follows is of the same method in oxides of In, Ga and Zn alone. We found no measured thermodynamic level or formation energy of this defect in an amorphous film, so those and their trends with composition are unchecked. In crystalline ZnO, r²SCAN makes H on an O site a shallow donor, as is observed. Five of hydrogen's harmonic wavenumbers in crystalline ZnO and In₂O₃ were 5.3% from measured ones in r²SCAN (root mean square, with the stretches' anharmonicity taken out), which just misses our bar of 5%. This defect's two were 8% low and 5% high. HSE06's gap of amorphous InGaZnO₄ is 21% under measured ones, and DD-PBE0's and HISS's are 8 to 9% over."}, {"for": ["In:W = 14:1, in cells of 156 atoms, cooled at 30 K/ps", "In:W = 5:1, in cells of 165 atoms, cooled at 30 K/ps"], "about": "Plane-wave PAW DFT, in periodic amorphous cells of 52 to 72 metal atoms that a learned potential quenched and r²SCAN relaxed. r²SCAN found the structures, and the hybrids are single points there. DD-PBE0 has 1/ε∞ of exact exchange, and HISS is a double range-separated hybrid. \"HSE06, relaxed\" is no single point, but has each structure converged again in HSE06. At each charge DFT relaxed starting structures about the site, and for a full shell that stayed there a learned potential proposed more. The lowest form at the site was taken, which needn't be the lowest in the cell. Where hops were searched, it then settled, step by step, into any lower minimum that it reaches with its electrons kept, either over less than 0.2 eV or, if that minimum is no hop away, by a way no higher than its lowest hop. Values are for the settled form unless they say otherwise. No search was made for single electrons on one or two W ions, which r²SCAN may not hold. Only forms with the H on metal were searched, and a hydroxyl beside trapped electrons may lie lower, as one did by 1.1 eV in r²SCAN in a cell of amorphous SnO₂. Further electrons count as the defect's if a metal within 4.2 Å of the H has a good share of them, so their trap may be a new bond beside it. Some starts at −1 moved metals, an O or the H by 1 to 3 Å to make room for one, and how fast such a form arises is unknown. The learned potential followed up only the first round of those starts, and only where that gave a new or lower form. A formation energy has the Fermi level at the conduction edge, counts O from ½O₂ and H from ½H₂ at rest, and has Kumagai and Oba's correction for a charge's images. A level (q/q′) is the Fermi level at which those charges tie. Levels are counted from the same method's conduction edge in the perfect cell, with its atoms at rest, so a negative one is in the gap and a positive one in the band. A site that has no such form, as one that traps nothing, has no value. Two sites of a cell that give the same values, as where they lead to one form, count once. The methods share their sites, so they can agree on a difference that is only the sites' scatter, and the margin is only about one standard error of a difference. A random sample of defects was repeated, across some tens of amorphous oxides of In or Sn with various other cations. From each method's conduction edge, 136 levels lay on average 0.53 eV higher in r²SCAN than in the RPA with G₀W₀'s edge, and 0.38 higher in HSE06 (20 and 14% of G₀W₀'s gap). DD-PBE0's and HISS's differed from the RPA's by 2 and 4% of it (root mean squares), though their gaps are 19 and 23% wider. None of those was a one-electron level, or that of a hydroxyl's own search. Shallow forms may ionise in a larger cell. Nothing that this method gives for defects in this film has been checked against measurements. Against six measured amorphous oxides with Sn or Mg, HSE06's gaps were on average 31% too narrow, and HISS's and DD-PBE0's 12 and 15% off (root mean squares). What follows is of the same method in oxides of In, Ga and Zn alone. We found no measured thermodynamic level or formation energy of this defect in an amorphous film, so those and their trends with composition are unchecked. In crystalline ZnO, r²SCAN makes H on an O site a shallow donor, as is observed. Five of hydrogen's harmonic wavenumbers in crystalline ZnO and In₂O₃ were 5.3% from measured ones in r²SCAN (root mean square, with the stretches' anharmonicity taken out), which just misses our bar of 5%. This defect's two were 8% low and 5% high. HSE06's gap of amorphous InGaZnO₄ is 21% under measured ones, and DD-PBE0's and HISS's are 8 to 9% over."}], "members": [{"member": "In₂O₃, in cells of 150 atoms, cooled at 30 K/ps", "note": "Over 12 of 12 sites, with a standard error of about 0.08.", "r²SCAN": 2.37, "HSE06": 2.27, "DD-PBE0": 2.53, "HISS": 2.9, "HSE06, relaxed": 2.3}, {"member": "In:W = 14:1, in cells of 156 atoms, cooled at 30 K/ps", "note": "Over 11 of 12 sites, with a standard error of about 0.11.", "r²SCAN": 2.72, "HSE06": 2.63, "DD-PBE0": 2.91, "HISS": 3.25, "HSE06, relaxed": 2.68}, {"member": "In:W = 5:1, in cells of 165 atoms, cooled at 30 K/ps", "note": "Over 12 of 12 sites, with a standard error of about 0.12.", "r²SCAN": 3.27, "HSE06": 3.26, "DD-PBE0": 3.63, "HISS": 3.88, "HSE06, relaxed": 3.3}], "agreement": {"margin": 0.16, "all methods": {"on_each_member's_sign": {"agree": 3, "disagree": 0}, "on_each_pair's_order": {"agree": 3, "disagree": 0}}, "HSE06 against r²SCAN": {"on_each_member's_sign": {"agree": 3, "disagree": 0}, "on_each_pair's_order": {"agree": 3, "disagree": 0}, "mean_difference": -0.0667, "mean_absolute_difference_as_percent_of_the_mean_size": 2.4, "mean_absolute_difference_in_changes_between_members_as_percent_of_their_mean_size": 10.0}, "DD-PBE0 against r²SCAN": {"on_each_member's_sign": {"agree": 3, "disagree": 0}, "on_each_pair's_order": {"agree": 3, "disagree": 0}, "mean_difference": 0.237, "mean_absolute_difference_as_percent_of_the_mean_size": 8.5, "mean_absolute_difference_in_changes_between_members_as_percent_of_their_mean_size": 22.2}, "HISS against r²SCAN": {"on_each_member's_sign": {"agree": 3, "disagree": 0}, "on_each_pair's_order": {"agree": 3, "disagree": 0}, "mean_difference": 0.557, "mean_absolute_difference_as_percent_of_the_mean_size": 20.0, "mean_absolute_difference_in_changes_between_members_as_percent_of_their_mean_size": 8.9}, "HSE06, relaxed against r²SCAN": {"on_each_member's_sign": {"agree": 3, "disagree": 0}, "on_each_pair's_order": {"agree": 3, "disagree": 0}, "mean_difference": -0.0267, "mean_absolute_difference_as_percent_of_the_mean_size": 1.7, "mean_absolute_difference_in_changes_between_members_as_percent_of_their_mean_size": 11.1}}}, {"quantity": "the mean over sites of the energy of filling the same site's vacancy from H₂, from charge 0 to +1, for each H and with electrons at the conduction edge, in eV", "methods_and_checks": [{"for": ["In₂O₃, in cells of 150 atoms, cooled at 30 K/ps"], "about": "Plane-wave PAW DFT, in periodic amorphous cells of 52 to 72 metal atoms that a learned potential quenched and r²SCAN relaxed. r²SCAN found the structures, and the hybrids are single points there. DD-PBE0 has 1/ε∞ of exact exchange, and HISS is a double range-separated hybrid. \"HSE06, relaxed\" is no single point, but has each structure converged again in HSE06. At each charge DFT relaxed starting structures about the site, and for a full shell that stayed there a learned potential proposed more. The lowest form at the site was taken, which needn't be the lowest in the cell. Where hops were searched, it then settled, step by step, into any lower minimum that it reaches with its electrons kept, either over less than 0.2 eV or, if that minimum is no hop away, by a way no higher than its lowest hop. Values are for the settled form unless they say otherwise. Only forms with the H on metal were searched, and a hydroxyl beside trapped electrons may lie lower, as one did by 1.1 eV in r²SCAN in a cell of amorphous SnO₂. Further electrons count as the defect's if a metal within 4.2 Å of the H has a good share of them, so their trap may be a new bond beside it. Some starts at −1 moved metals, an O or the H by 1 to 3 Å to make room for one, and how fast such a form arises is unknown. The learned potential followed up only the first round of those starts, and only where that gave a new or lower form. A formation energy has the Fermi level at the conduction edge, counts O from ½O₂ and H from ½H₂ at rest, and has Kumagai and Oba's correction for a charge's images. A level (q/q′) is the Fermi level at which those charges tie. Levels are counted from the same method's conduction edge in the perfect cell, with its atoms at rest, so a negative one is in the gap and a positive one in the band. A site that has no such form, as one that traps nothing, has no value. Two sites of a cell that give the same values, as where they lead to one form, count once. The methods share their sites, so they can agree on a difference that is only the sites' scatter, and the margin is only about one standard error of a difference. A random sample of defects was repeated, across some tens of amorphous oxides of In or Sn with various other cations. From each method's conduction edge, 136 levels lay on average 0.53 eV higher in r²SCAN than in the RPA with G₀W₀'s edge, and 0.38 higher in HSE06 (20 and 14% of G₀W₀'s gap). DD-PBE0's and HISS's differed from the RPA's by 2 and 4% of it (root mean squares), though their gaps are 19 and 23% wider. None of those was a one-electron level, or that of a hydroxyl's own search. Shallow forms may ionise in a larger cell. Nothing that this method gives for defects in this film has been checked against measurements. Against six measured amorphous oxides with Sn or Mg, HSE06's gaps were on average 31% too narrow, and HISS's and DD-PBE0's 12 and 15% off (root mean squares). What follows is of the same method in oxides of In, Ga and Zn alone. We found no measured thermodynamic level or formation energy of this defect in an amorphous film, so those and their trends with composition are unchecked. In crystalline ZnO, r²SCAN makes H on an O site a shallow donor, as is observed. Five of hydrogen's harmonic wavenumbers in crystalline ZnO and In₂O₃ were 5.3% from measured ones in r²SCAN (root mean square, with the stretches' anharmonicity taken out), which just misses our bar of 5%. This defect's two were 8% low and 5% high. HSE06's gap of amorphous InGaZnO₄ is 21% under measured ones, and DD-PBE0's and HISS's are 8 to 9% over."}, {"for": ["In:W = 14:1, in cells of 156 atoms, cooled at 30 K/ps", "In:W = 5:1, in cells of 165 atoms, cooled at 30 K/ps"], "about": "Plane-wave PAW DFT, in periodic amorphous cells of 52 to 72 metal atoms that a learned potential quenched and r²SCAN relaxed. r²SCAN found the structures, and the hybrids are single points there. DD-PBE0 has 1/ε∞ of exact exchange, and HISS is a double range-separated hybrid. \"HSE06, relaxed\" is no single point, but has each structure converged again in HSE06. At each charge DFT relaxed starting structures about the site, and for a full shell that stayed there a learned potential proposed more. The lowest form at the site was taken, which needn't be the lowest in the cell. Where hops were searched, it then settled, step by step, into any lower minimum that it reaches with its electrons kept, either over less than 0.2 eV or, if that minimum is no hop away, by a way no higher than its lowest hop. Values are for the settled form unless they say otherwise. No search was made for single electrons on one or two W ions, which r²SCAN may not hold. Only forms with the H on metal were searched, and a hydroxyl beside trapped electrons may lie lower, as one did by 1.1 eV in r²SCAN in a cell of amorphous SnO₂. Further electrons count as the defect's if a metal within 4.2 Å of the H has a good share of them, so their trap may be a new bond beside it. Some starts at −1 moved metals, an O or the H by 1 to 3 Å to make room for one, and how fast such a form arises is unknown. The learned potential followed up only the first round of those starts, and only where that gave a new or lower form. A formation energy has the Fermi level at the conduction edge, counts O from ½O₂ and H from ½H₂ at rest, and has Kumagai and Oba's correction for a charge's images. A level (q/q′) is the Fermi level at which those charges tie. Levels are counted from the same method's conduction edge in the perfect cell, with its atoms at rest, so a negative one is in the gap and a positive one in the band. A site that has no such form, as one that traps nothing, has no value. Two sites of a cell that give the same values, as where they lead to one form, count once. The methods share their sites, so they can agree on a difference that is only the sites' scatter, and the margin is only about one standard error of a difference. A random sample of defects was repeated, across some tens of amorphous oxides of In or Sn with various other cations. From each method's conduction edge, 136 levels lay on average 0.53 eV higher in r²SCAN than in the RPA with G₀W₀'s edge, and 0.38 higher in HSE06 (20 and 14% of G₀W₀'s gap). DD-PBE0's and HISS's differed from the RPA's by 2 and 4% of it (root mean squares), though their gaps are 19 and 23% wider. None of those was a one-electron level, or that of a hydroxyl's own search. Shallow forms may ionise in a larger cell. Nothing that this method gives for defects in this film has been checked against measurements. Against six measured amorphous oxides with Sn or Mg, HSE06's gaps were on average 31% too narrow, and HISS's and DD-PBE0's 12 and 15% off (root mean squares). What follows is of the same method in oxides of In, Ga and Zn alone. We found no measured thermodynamic level or formation energy of this defect in an amorphous film, so those and their trends with composition are unchecked. In crystalline ZnO, r²SCAN makes H on an O site a shallow donor, as is observed. Five of hydrogen's harmonic wavenumbers in crystalline ZnO and In₂O₃ were 5.3% from measured ones in r²SCAN (root mean square, with the stretches' anharmonicity taken out), which just misses our bar of 5%. This defect's two were 8% low and 5% high. HSE06's gap of amorphous InGaZnO₄ is 21% under measured ones, and DD-PBE0's and HISS's are 8 to 9% over."}], "members": [{"member": "In₂O₃, in cells of 150 atoms, cooled at 30 K/ps", "note": "Over 8 of 12 sites, with a standard error of about 0.09.", "r²SCAN": -0.86, "HSE06": -0.7, "DD-PBE0": -0.44, "HISS": -0.55, "HSE06, relaxed": -0.65}, {"member": "In:W = 14:1, in cells of 156 atoms, cooled at 30 K/ps", "note": "Over 4 of 12 sites, with a standard error of about 0.23.", "r²SCAN": -0.97, "HSE06": -0.74, "DD-PBE0": -0.48, "HISS": -0.56, "HSE06, relaxed": -0.71}, {"member": "In:W = 5:1, in cells of 165 atoms, cooled at 30 K/ps", "note": "Over 7 of 12 sites, with a standard error of about 0.39.", "r²SCAN": -0.58, "HSE06": -0.32, "DD-PBE0": 0.0, "HISS": -0.17, "HSE06, relaxed": -0.29}], "agreement": {"margin": 0.56, "all methods": {"on_each_member's_sign": {"agree": 0, "disagree": 0, "too_close_to_tell": 3}, "on_each_pair's_order": {"agree": 0, "disagree": 0, "too_close_to_tell": 3}}, "HSE06 against r²SCAN": {"on_each_member's_sign": {"agree": 2, "disagree": 0, "too_close_to_tell": 1}, "on_each_pair's_order": {"agree": 0, "disagree": 0, "too_close_to_tell": 3}, "mean_difference": 0.217, "mean_absolute_difference_as_percent_of_the_mean_size": 27.0, "mean_absolute_difference_in_changes_between_members_as_percent_of_their_mean_size": null}, "DD-PBE0 against r²SCAN": {"on_each_member's_sign": {"agree": 0, "disagree": 0, "too_close_to_tell": 3}, "on_each_pair's_order": {"agree": 0, "disagree": 0, "too_close_to_tell": 3}, "mean_difference": 0.497, "mean_absolute_difference_as_percent_of_the_mean_size": 61.8, "mean_absolute_difference_in_changes_between_members_as_percent_of_their_mean_size": null}, "HISS against r²SCAN": {"on_each_member's_sign": {"agree": 0, "disagree": 0, "too_close_to_tell": 3}, "on_each_pair's_order": {"agree": 0, "disagree": 0, "too_close_to_tell": 3}, "mean_difference": 0.377, "mean_absolute_difference_as_percent_of_the_mean_size": 46.9, "mean_absolute_difference_in_changes_between_members_as_percent_of_their_mean_size": null}, "HSE06, relaxed against r²SCAN": {"on_each_member's_sign": {"agree": 2, "disagree": 0, "too_close_to_tell": 1}, "on_each_pair's_order": {"agree": 0, "disagree": 0, "too_close_to_tell": 3}, "mean_difference": 0.253, "mean_absolute_difference_as_percent_of_the_mean_size": 31.5, "mean_absolute_difference_in_changes_between_members_as_percent_of_their_mean_size": null}}}, {"quantity": "the mean over sites of the energy of filling the same site's vacancy from H₂, from charge +2 to +1, for each H and with electrons at the conduction edge, in eV", "methods_and_checks": [{"for": ["In₂O₃, in cells of 150 atoms, cooled at 30 K/ps"], "about": "Plane-wave PAW DFT, in periodic amorphous cells of 52 to 72 metal atoms that a learned potential quenched and r²SCAN relaxed. r²SCAN found the structures, and the hybrids are single points there. DD-PBE0 has 1/ε∞ of exact exchange, and HISS is a double range-separated hybrid. \"HSE06, relaxed\" is no single point, but has each structure converged again in HSE06. At each charge DFT relaxed starting structures about the site, and for a full shell that stayed there a learned potential proposed more. The lowest form at the site was taken, which needn't be the lowest in the cell. Where hops were searched, it then settled, step by step, into any lower minimum that it reaches with its electrons kept, either over less than 0.2 eV or, if that minimum is no hop away, by a way no higher than its lowest hop. Values are for the settled form unless they say otherwise. Only forms with the H on metal were searched, and a hydroxyl beside trapped electrons may lie lower, as one did by 1.1 eV in r²SCAN in a cell of amorphous SnO₂. Further electrons count as the defect's if a metal within 4.2 Å of the H has a good share of them, so their trap may be a new bond beside it. Some starts at −1 moved metals, an O or the H by 1 to 3 Å to make room for one, and how fast such a form arises is unknown. The learned potential followed up only the first round of those starts, and only where that gave a new or lower form. A formation energy has the Fermi level at the conduction edge, counts O from ½O₂ and H from ½H₂ at rest, and has Kumagai and Oba's correction for a charge's images. A level (q/q′) is the Fermi level at which those charges tie. Levels are counted from the same method's conduction edge in the perfect cell, with its atoms at rest, so a negative one is in the gap and a positive one in the band. A site that has no such form, as one that traps nothing, has no value. Two sites of a cell that give the same values, as where they lead to one form, count once. The methods share their sites, so they can agree on a difference that is only the sites' scatter, and the margin is only about one standard error of a difference. A random sample of defects was repeated, across some tens of amorphous oxides of In or Sn with various other cations. From each method's conduction edge, 136 levels lay on average 0.53 eV higher in r²SCAN than in the RPA with G₀W₀'s edge, and 0.38 higher in HSE06 (20 and 14% of G₀W₀'s gap). DD-PBE0's and HISS's differed from the RPA's by 2 and 4% of it (root mean squares), though their gaps are 19 and 23% wider. None of those was a one-electron level, or that of a hydroxyl's own search. Shallow forms may ionise in a larger cell. Nothing that this method gives for defects in this film has been checked against measurements. Against six measured amorphous oxides with Sn or Mg, HSE06's gaps were on average 31% too narrow, and HISS's and DD-PBE0's 12 and 15% off (root mean squares). What follows is of the same method in oxides of In, Ga and Zn alone. We found no measured thermodynamic level or formation energy of this defect in an amorphous film, so those and their trends with composition are unchecked. In crystalline ZnO, r²SCAN makes H on an O site a shallow donor, as is observed. Five of hydrogen's harmonic wavenumbers in crystalline ZnO and In₂O₃ were 5.3% from measured ones in r²SCAN (root mean square, with the stretches' anharmonicity taken out), which just misses our bar of 5%. This defect's two were 8% low and 5% high. HSE06's gap of amorphous InGaZnO₄ is 21% under measured ones, and DD-PBE0's and HISS's are 8 to 9% over."}, {"for": ["In:W = 14:1, in cells of 156 atoms, cooled at 30 K/ps", "In:W = 5:1, in cells of 165 atoms, cooled at 30 K/ps"], "about": "Plane-wave PAW DFT, in periodic amorphous cells of 52 to 72 metal atoms that a learned potential quenched and r²SCAN relaxed. r²SCAN found the structures, and the hybrids are single points there. DD-PBE0 has 1/ε∞ of exact exchange, and HISS is a double range-separated hybrid. \"HSE06, relaxed\" is no single point, but has each structure converged again in HSE06. At each charge DFT relaxed starting structures about the site, and for a full shell that stayed there a learned potential proposed more. The lowest form at the site was taken, which needn't be the lowest in the cell. Where hops were searched, it then settled, step by step, into any lower minimum that it reaches with its electrons kept, either over less than 0.2 eV or, if that minimum is no hop away, by a way no higher than its lowest hop. Values are for the settled form unless they say otherwise. No search was made for single electrons on one or two W ions, which r²SCAN may not hold. Only forms with the H on metal were searched, and a hydroxyl beside trapped electrons may lie lower, as one did by 1.1 eV in r²SCAN in a cell of amorphous SnO₂. Further electrons count as the defect's if a metal within 4.2 Å of the H has a good share of them, so their trap may be a new bond beside it. Some starts at −1 moved metals, an O or the H by 1 to 3 Å to make room for one, and how fast such a form arises is unknown. The learned potential followed up only the first round of those starts, and only where that gave a new or lower form. A formation energy has the Fermi level at the conduction edge, counts O from ½O₂ and H from ½H₂ at rest, and has Kumagai and Oba's correction for a charge's images. A level (q/q′) is the Fermi level at which those charges tie. Levels are counted from the same method's conduction edge in the perfect cell, with its atoms at rest, so a negative one is in the gap and a positive one in the band. A site that has no such form, as one that traps nothing, has no value. Two sites of a cell that give the same values, as where they lead to one form, count once. The methods share their sites, so they can agree on a difference that is only the sites' scatter, and the margin is only about one standard error of a difference. A random sample of defects was repeated, across some tens of amorphous oxides of In or Sn with various other cations. From each method's conduction edge, 136 levels lay on average 0.53 eV higher in r²SCAN than in the RPA with G₀W₀'s edge, and 0.38 higher in HSE06 (20 and 14% of G₀W₀'s gap). DD-PBE0's and HISS's differed from the RPA's by 2 and 4% of it (root mean squares), though their gaps are 19 and 23% wider. None of those was a one-electron level, or that of a hydroxyl's own search. Shallow forms may ionise in a larger cell. Nothing that this method gives for defects in this film has been checked against measurements. Against six measured amorphous oxides with Sn or Mg, HSE06's gaps were on average 31% too narrow, and HISS's and DD-PBE0's 12 and 15% off (root mean squares). What follows is of the same method in oxides of In, Ga and Zn alone. We found no measured thermodynamic level or formation energy of this defect in an amorphous film, so those and their trends with composition are unchecked. In crystalline ZnO, r²SCAN makes H on an O site a shallow donor, as is observed. Five of hydrogen's harmonic wavenumbers in crystalline ZnO and In₂O₃ were 5.3% from measured ones in r²SCAN (root mean square, with the stretches' anharmonicity taken out), which just misses our bar of 5%. This defect's two were 8% low and 5% high. HSE06's gap of amorphous InGaZnO₄ is 21% under measured ones, and DD-PBE0's and HISS's are 8 to 9% over."}], "members": [{"member": "In₂O₃, in cells of 150 atoms, cooled at 30 K/ps", "note": "Over 7 of 12 sites, with a standard error of about 0.10.", "r²SCAN": 0.6, "HSE06": 0.51, "DD-PBE0": 0.25, "HISS": 0.03, "HSE06, relaxed": 0.47}, {"member": "In:W = 14:1, in cells of 156 atoms, cooled at 30 K/ps", "note": "Over 6 of 12 sites, with a standard error of about 0.09.", "r²SCAN": 0.42, "HSE06": 0.33, "DD-PBE0": 0.05, "HISS": -0.1, "HSE06, relaxed": 0.29}, {"member": "In:W = 5:1, in cells of 165 atoms, cooled at 30 K/ps", "note": "Over 6 of 12 sites, with a standard error of about 0.13.", "r²SCAN": -0.34, "HSE06": -0.55, "DD-PBE0": -0.92, "HISS": -1.02, "HSE06, relaxed": -0.6}], "agreement": {"margin": 0.18, "all methods": {"on_each_member's_sign": {"agree": 1, "disagree": 0, "too_close_to_tell": 2}, "on_each_pair's_order": {"agree": 2, "disagree": 0, "too_close_to_tell": 1}}, "HSE06 against r²SCAN": {"on_each_member's_sign": {"agree": 3, "disagree": 0}, "on_each_pair's_order": {"agree": 2, "disagree": 0, "too_close_to_tell": 1}, "mean_difference": -0.13, "mean_absolute_difference_as_percent_of_the_mean_size": 28.7, "mean_absolute_difference_in_changes_between_members_as_percent_of_their_mean_size": 12.8}, "DD-PBE0 against r²SCAN": {"on_each_member's_sign": {"agree": 2, "disagree": 0, "too_close_to_tell": 1}, "on_each_pair's_order": {"agree": 2, "disagree": 0, "too_close_to_tell": 1}, "mean_difference": -0.433, "mean_absolute_difference_as_percent_of_the_mean_size": 95.6, "mean_absolute_difference_in_changes_between_members_as_percent_of_their_mean_size": 24.5}, "HISS against r²SCAN": {"on_each_member's_sign": {"agree": 1, "disagree": 0, "too_close_to_tell": 2}, "on_each_pair's_order": {"agree": 2, "disagree": 0, "too_close_to_tell": 1}, "mean_difference": -0.59, "mean_absolute_difference_as_percent_of_the_mean_size": 130.1, "mean_absolute_difference_in_changes_between_members_as_percent_of_their_mean_size": 17.0}, "HSE06, relaxed against r²SCAN": {"on_each_member's_sign": {"agree": 3, "disagree": 0}, "on_each_pair's_order": {"agree": 2, "disagree": 0, "too_close_to_tell": 1}, "mean_difference": -0.173, "mean_absolute_difference_as_percent_of_the_mean_size": 38.2, "mean_absolute_difference_in_changes_between_members_as_percent_of_their_mean_size": 13.8}}}, {"quantity": "the mean over sites of the level (+1/−1) from the conduction edge, in eV", "methods_and_checks": [{"for": ["In₂O₃, in cells of 150 atoms, cooled at 30 K/ps"], "about": "Plane-wave PAW DFT, in periodic amorphous cells of 52 to 72 metal atoms that a learned potential quenched and r²SCAN relaxed. r²SCAN found the structures, and the hybrids are single points there. DD-PBE0 has 1/ε∞ of exact exchange, and HISS is a double range-separated hybrid. \"HSE06, relaxed\" is no single point, but has each structure converged again in HSE06. At each charge DFT relaxed starting structures about the site, and for a full shell that stayed there a learned potential proposed more. The lowest form at the site was taken, which needn't be the lowest in the cell. Where hops were searched, it then settled, step by step, into any lower minimum that it reaches with its electrons kept, either over less than 0.2 eV or, if that minimum is no hop away, by a way no higher than its lowest hop. Values are for the settled form unless they say otherwise. Only forms with the H on metal were searched, and a hydroxyl beside trapped electrons may lie lower, as one did by 1.1 eV in r²SCAN in a cell of amorphous SnO₂. Further electrons count as the defect's if a metal within 4.2 Å of the H has a good share of them, so their trap may be a new bond beside it. Some starts at −1 moved metals, an O or the H by 1 to 3 Å to make room for one, and how fast such a form arises is unknown. The learned potential followed up only the first round of those starts, and only where that gave a new or lower form. A formation energy has the Fermi level at the conduction edge, counts O from ½O₂ and H from ½H₂ at rest, and has Kumagai and Oba's correction for a charge's images. A level (q/q′) is the Fermi level at which those charges tie. Levels are counted from the same method's conduction edge in the perfect cell, with its atoms at rest, so a negative one is in the gap and a positive one in the band. A site that has no such form, as one that traps nothing, has no value. Two sites of a cell that give the same values, as where they lead to one form, count once. The methods share their sites, so they can agree on a difference that is only the sites' scatter, and the margin is only about one standard error of a difference. A random sample of defects was repeated, across some tens of amorphous oxides of In or Sn with various other cations. From each method's conduction edge, 136 levels lay on average 0.53 eV higher in r²SCAN than in the RPA with G₀W₀'s edge, and 0.38 higher in HSE06 (20 and 14% of G₀W₀'s gap). DD-PBE0's and HISS's differed from the RPA's by 2 and 4% of it (root mean squares), though their gaps are 19 and 23% wider. None of those was a one-electron level, or that of a hydroxyl's own search. Shallow forms may ionise in a larger cell. Nothing that this method gives for defects in this film has been checked against measurements. Against six measured amorphous oxides with Sn or Mg, HSE06's gaps were on average 31% too narrow, and HISS's and DD-PBE0's 12 and 15% off (root mean squares). What follows is of the same method in oxides of In, Ga and Zn alone. We found no measured thermodynamic level or formation energy of this defect in an amorphous film, so those and their trends with composition are unchecked. In crystalline ZnO, r²SCAN makes H on an O site a shallow donor, as is observed. Five of hydrogen's harmonic wavenumbers in crystalline ZnO and In₂O₃ were 5.3% from measured ones in r²SCAN (root mean square, with the stretches' anharmonicity taken out), which just misses our bar of 5%. This defect's two were 8% low and 5% high. HSE06's gap of amorphous InGaZnO₄ is 21% under measured ones, and DD-PBE0's and HISS's are 8 to 9% over."}, {"for": ["In:W = 14:1, in cells of 156 atoms, cooled at 30 K/ps", "In:W = 5:1, in cells of 165 atoms, cooled at 30 K/ps"], "about": "Plane-wave PAW DFT, in periodic amorphous cells of 52 to 72 metal atoms that a learned potential quenched and r²SCAN relaxed. r²SCAN found the structures, and the hybrids are single points there. DD-PBE0 has 1/ε∞ of exact exchange, and HISS is a double range-separated hybrid. \"HSE06, relaxed\" is no single point, but has each structure converged again in HSE06. At each charge DFT relaxed starting structures about the site, and for a full shell that stayed there a learned potential proposed more. The lowest form at the site was taken, which needn't be the lowest in the cell. Where hops were searched, it then settled, step by step, into any lower minimum that it reaches with its electrons kept, either over less than 0.2 eV or, if that minimum is no hop away, by a way no higher than its lowest hop. Values are for the settled form unless they say otherwise. No search was made for single electrons on one or two W ions, which r²SCAN may not hold. Only forms with the H on metal were searched, and a hydroxyl beside trapped electrons may lie lower, as one did by 1.1 eV in r²SCAN in a cell of amorphous SnO₂. Further electrons count as the defect's if a metal within 4.2 Å of the H has a good share of them, so their trap may be a new bond beside it. Some starts at −1 moved metals, an O or the H by 1 to 3 Å to make room for one, and how fast such a form arises is unknown. The learned potential followed up only the first round of those starts, and only where that gave a new or lower form. A formation energy has the Fermi level at the conduction edge, counts O from ½O₂ and H from ½H₂ at rest, and has Kumagai and Oba's correction for a charge's images. A level (q/q′) is the Fermi level at which those charges tie. Levels are counted from the same method's conduction edge in the perfect cell, with its atoms at rest, so a negative one is in the gap and a positive one in the band. A site that has no such form, as one that traps nothing, has no value. Two sites of a cell that give the same values, as where they lead to one form, count once. The methods share their sites, so they can agree on a difference that is only the sites' scatter, and the margin is only about one standard error of a difference. A random sample of defects was repeated, across some tens of amorphous oxides of In or Sn with various other cations. From each method's conduction edge, 136 levels lay on average 0.53 eV higher in r²SCAN than in the RPA with G₀W₀'s edge, and 0.38 higher in HSE06 (20 and 14% of G₀W₀'s gap). DD-PBE0's and HISS's differed from the RPA's by 2 and 4% of it (root mean squares), though their gaps are 19 and 23% wider. None of those was a one-electron level, or that of a hydroxyl's own search. Shallow forms may ionise in a larger cell. Nothing that this method gives for defects in this film has been checked against measurements. Against six measured amorphous oxides with Sn or Mg, HSE06's gaps were on average 31% too narrow, and HISS's and DD-PBE0's 12 and 15% off (root mean squares). What follows is of the same method in oxides of In, Ga and Zn alone. We found no measured thermodynamic level or formation energy of this defect in an amorphous film, so those and their trends with composition are unchecked. In crystalline ZnO, r²SCAN makes H on an O site a shallow donor, as is observed. Five of hydrogen's harmonic wavenumbers in crystalline ZnO and In₂O₃ were 5.3% from measured ones in r²SCAN (root mean square, with the stretches' anharmonicity taken out), which just misses our bar of 5%. This defect's two were 8% low and 5% high. HSE06's gap of amorphous InGaZnO₄ is 21% under measured ones, and DD-PBE0's and HISS's are 8 to 9% over."}], "members": [{"member": "In₂O₃, in cells of 150 atoms, cooled at 30 K/ps", "note": "Over 9 of 12 sites, with a standard error of about 0.15. It leaves out the 1 at which r²SCAN traps nothing, and so is probably too deep for the film as a whole. At 8 of those 9 sites it rests on a form that is shallow in r²SCAN, with a filled level over the conduction edge or within 0.3 eV of it, and half or more of such forms ionised in a larger cell of an In–Ga–Zn oxide.", "r²SCAN": 1.41, "HSE06": 1.29, "DD-PBE0": 1.03, "HISS": 1.01, "HSE06, relaxed": 1.24}, {"member": "In:W = 14:1, in cells of 156 atoms, cooled at 30 K/ps", "note": "Over 11 of 12 sites, with a standard error of about 0.10. At 1 of the film's sites the form at charge −1 lies over 1 eV above another trap that its search found, and such sites raise the mean. At 7 of those 11 sites it rests on a form that is shallow in r²SCAN, with a filled level over the conduction edge or within 0.3 eV of it, and half or more of such forms ionised in a larger cell of an In–Ga–Zn oxide.", "r²SCAN": 1.28, "HSE06": 1.1, "DD-PBE0": 0.83, "HISS": 0.79, "HSE06, relaxed": 1.05}, {"member": "In:W = 5:1, in cells of 165 atoms, cooled at 30 K/ps", "note": "Over 11 of 12 sites, with a standard error of about 0.05. At 3 of those 11 sites it rests on a form that is shallow in r²SCAN, with a filled level over the conduction edge or within 0.3 eV of it, and half or more of such forms ionised in a larger cell of an In–Ga–Zn oxide.", "r²SCAN": 0.55, "HSE06": 0.36, "DD-PBE0": 0.02, "HISS": 0.1, "HSE06, relaxed": 0.32}], "agreement": {"margin": 0.22, "all methods": {"on_each_member's_sign": {"agree": 2, "disagree": 0, "too_close_to_tell": 1}, "on_each_pair's_order": {"agree": 2, "disagree": 0, "too_close_to_tell": 1}}, "HSE06 against r²SCAN": {"on_each_member's_sign": {"agree": 3, "disagree": 0}, "on_each_pair's_order": {"agree": 2, "disagree": 0, "too_close_to_tell": 1}, "mean_difference": -0.163, "mean_absolute_difference_as_percent_of_the_mean_size": 15.1, "mean_absolute_difference_in_changes_between_members_as_percent_of_their_mean_size": 8.1}, "DD-PBE0 against r²SCAN": {"on_each_member's_sign": {"agree": 2, "disagree": 0, "too_close_to_tell": 1}, "on_each_pair's_order": {"agree": 2, "disagree": 0, "too_close_to_tell": 1}, "mean_difference": -0.453, "mean_absolute_difference_as_percent_of_the_mean_size": 42.0, "mean_absolute_difference_in_changes_between_members_as_percent_of_their_mean_size": 17.4}, "HISS against r²SCAN": {"on_each_member's_sign": {"agree": 2, "disagree": 0, "too_close_to_tell": 1}, "on_each_pair's_order": {"agree": 2, "disagree": 0, "too_close_to_tell": 1}, "mean_difference": -0.447, "mean_absolute_difference_as_percent_of_the_mean_size": 41.4, "mean_absolute_difference_in_changes_between_members_as_percent_of_their_mean_size": 10.5}, "HSE06, relaxed against r²SCAN": {"on_each_member's_sign": {"agree": 3, "disagree": 0}, "on_each_pair's_order": {"agree": 2, "disagree": 0, "too_close_to_tell": 1}, "mean_difference": -0.21, "mean_absolute_difference_as_percent_of_the_mean_size": 19.4, "mean_absolute_difference_in_changes_between_members_as_percent_of_their_mean_size": 7.0}}}, {"quantity": "the mean over sites of the level (+1/−1) from the conduction edge once each charge has made the most downhill of its lowest few hops, if any, in eV", "methods_and_checks": [{"for": ["In₂O₃, in cells of 150 atoms, cooled at 30 K/ps"], "about": "Plane-wave PAW DFT, in periodic amorphous cells of 52 to 72 metal atoms that a learned potential quenched and r²SCAN relaxed. r²SCAN found the structures, and the hybrids are single points there. DD-PBE0 has 1/ε∞ of exact exchange, and HISS is a double range-separated hybrid. \"HSE06, relaxed\" is no single point, but has each structure converged again in HSE06. At each charge DFT relaxed starting structures about the site, and for a full shell that stayed there a learned potential proposed more. The lowest form at the site was taken, which needn't be the lowest in the cell. Where hops were searched, it then settled, step by step, into any lower minimum that it reaches with its electrons kept, either over less than 0.2 eV or, if that minimum is no hop away, by a way no higher than its lowest hop. Values are for the settled form unless they say otherwise. Only forms with the H on metal were searched, and a hydroxyl beside trapped electrons may lie lower, as one did by 1.1 eV in r²SCAN in a cell of amorphous SnO₂. Further electrons count as the defect's if a metal within 4.2 Å of the H has a good share of them, so their trap may be a new bond beside it. Some starts at −1 moved metals, an O or the H by 1 to 3 Å to make room for one, and how fast such a form arises is unknown. The learned potential followed up only the first round of those starts, and only where that gave a new or lower form. A formation energy has the Fermi level at the conduction edge, counts O from ½O₂ and H from ½H₂ at rest, and has Kumagai and Oba's correction for a charge's images. A level (q/q′) is the Fermi level at which those charges tie. Levels are counted from the same method's conduction edge in the perfect cell, with its atoms at rest, so a negative one is in the gap and a positive one in the band. A site that has no such form, as one that traps nothing, has no value. Two sites of a cell that give the same values, as where they lead to one form, count once. The methods share their sites, so they can agree on a difference that is only the sites' scatter, and the margin is only about one standard error of a difference. A random sample of defects was repeated, across some tens of amorphous oxides of In or Sn with various other cations. From each method's conduction edge, 136 levels lay on average 0.53 eV higher in r²SCAN than in the RPA with G₀W₀'s edge, and 0.38 higher in HSE06 (20 and 14% of G₀W₀'s gap). DD-PBE0's and HISS's differed from the RPA's by 2 and 4% of it (root mean squares), though their gaps are 19 and 23% wider. None of those was a one-electron level, or that of a hydroxyl's own search. Shallow forms may ionise in a larger cell. Nothing that this method gives for defects in this film has been checked against measurements. Against six measured amorphous oxides with Sn or Mg, HSE06's gaps were on average 31% too narrow, and HISS's and DD-PBE0's 12 and 15% off (root mean squares). What follows is of the same method in oxides of In, Ga and Zn alone. We found no measured thermodynamic level or formation energy of this defect in an amorphous film, so those and their trends with composition are unchecked. In crystalline ZnO, r²SCAN makes H on an O site a shallow donor, as is observed. Five of hydrogen's harmonic wavenumbers in crystalline ZnO and In₂O₃ were 5.3% from measured ones in r²SCAN (root mean square, with the stretches' anharmonicity taken out), which just misses our bar of 5%. This defect's two were 8% low and 5% high. HSE06's gap of amorphous InGaZnO₄ is 21% under measured ones, and DD-PBE0's and HISS's are 8 to 9% over."}, {"for": ["In:W = 14:1, in cells of 156 atoms, cooled at 30 K/ps", "In:W = 5:1, in cells of 165 atoms, cooled at 30 K/ps"], "about": "Plane-wave PAW DFT, in periodic amorphous cells of 52 to 72 metal atoms that a learned potential quenched and r²SCAN relaxed. r²SCAN found the structures, and the hybrids are single points there. DD-PBE0 has 1/ε∞ of exact exchange, and HISS is a double range-separated hybrid. \"HSE06, relaxed\" is no single point, but has each structure converged again in HSE06. At each charge DFT relaxed starting structures about the site, and for a full shell that stayed there a learned potential proposed more. The lowest form at the site was taken, which needn't be the lowest in the cell. Where hops were searched, it then settled, step by step, into any lower minimum that it reaches with its electrons kept, either over less than 0.2 eV or, if that minimum is no hop away, by a way no higher than its lowest hop. Values are for the settled form unless they say otherwise. No search was made for single electrons on one or two W ions, which r²SCAN may not hold. Only forms with the H on metal were searched, and a hydroxyl beside trapped electrons may lie lower, as one did by 1.1 eV in r²SCAN in a cell of amorphous SnO₂. Further electrons count as the defect's if a metal within 4.2 Å of the H has a good share of them, so their trap may be a new bond beside it. Some starts at −1 moved metals, an O or the H by 1 to 3 Å to make room for one, and how fast such a form arises is unknown. The learned potential followed up only the first round of those starts, and only where that gave a new or lower form. A formation energy has the Fermi level at the conduction edge, counts O from ½O₂ and H from ½H₂ at rest, and has Kumagai and Oba's correction for a charge's images. A level (q/q′) is the Fermi level at which those charges tie. Levels are counted from the same method's conduction edge in the perfect cell, with its atoms at rest, so a negative one is in the gap and a positive one in the band. A site that has no such form, as one that traps nothing, has no value. Two sites of a cell that give the same values, as where they lead to one form, count once. The methods share their sites, so they can agree on a difference that is only the sites' scatter, and the margin is only about one standard error of a difference. A random sample of defects was repeated, across some tens of amorphous oxides of In or Sn with various other cations. From each method's conduction edge, 136 levels lay on average 0.53 eV higher in r²SCAN than in the RPA with G₀W₀'s edge, and 0.38 higher in HSE06 (20 and 14% of G₀W₀'s gap). DD-PBE0's and HISS's differed from the RPA's by 2 and 4% of it (root mean squares), though their gaps are 19 and 23% wider. None of those was a one-electron level, or that of a hydroxyl's own search. Shallow forms may ionise in a larger cell. Nothing that this method gives for defects in this film has been checked against measurements. Against six measured amorphous oxides with Sn or Mg, HSE06's gaps were on average 31% too narrow, and HISS's and DD-PBE0's 12 and 15% off (root mean squares). What follows is of the same method in oxides of In, Ga and Zn alone. We found no measured thermodynamic level or formation energy of this defect in an amorphous film, so those and their trends with composition are unchecked. In crystalline ZnO, r²SCAN makes H on an O site a shallow donor, as is observed. Five of hydrogen's harmonic wavenumbers in crystalline ZnO and In₂O₃ were 5.3% from measured ones in r²SCAN (root mean square, with the stretches' anharmonicity taken out), which just misses our bar of 5%. This defect's two were 8% low and 5% high. HSE06's gap of amorphous InGaZnO₄ is 21% under measured ones, and DD-PBE0's and HISS's are 8 to 9% over."}], "members": [{"member": "In₂O₃, in cells of 150 atoms, cooled at 30 K/ps", "note": "Over 9 of 12 sites, with a standard error of about 0.12. It leaves out the 1 at which r²SCAN traps nothing, and so is probably too deep for the film as a whole. At 8 of those 9 sites it rests on a form that is shallow in r²SCAN, with a filled level over the conduction edge or within 0.3 eV of it, and half or more of such forms ionised in a larger cell of an In–Ga–Zn oxide.", "r²SCAN": 1.53, "HSE06": 1.41, "DD-PBE0": 1.15, "HISS": 1.11, "HSE06, relaxed": 1.36}, {"member": "In:W = 14:1, in cells of 156 atoms, cooled at 30 K/ps", "note": "Over 10 of 12 sites, with a standard error of about 0.09. At 1 of the film's sites the form at charge −1 lies over 1 eV above another trap that its search found, and such sites raise the mean. At 7 of those 10 sites it rests on a form that is shallow in r²SCAN, with a filled level over the conduction edge or within 0.3 eV of it, and half or more of such forms ionised in a larger cell of an In–Ga–Zn oxide.", "r²SCAN": 1.37, "HSE06": 1.22, "DD-PBE0": 0.95, "HISS": 0.9, "HSE06, relaxed": 1.18}, {"member": "In:W = 5:1, in cells of 165 atoms, cooled at 30 K/ps", "note": "Over 12 of 12 sites, with a standard error of about 0.06. At 3 of those 12 sites it rests on a form that is shallow in r²SCAN, with a filled level over the conduction edge or within 0.3 eV of it, and half or more of such forms ionised in a larger cell of an In–Ga–Zn oxide.", "r²SCAN": 0.67, "HSE06": 0.51, "DD-PBE0": 0.16, "HISS": 0.21}], "agreement": {"margin": 0.17, "all methods": {"on_each_member's_sign": {"agree": 2, "disagree": 0, "too_close_to_tell": 1}, "on_each_pair's_order": {"agree": 2, "disagree": 0, "too_close_to_tell": 1}}, "HSE06 against r²SCAN": {"on_each_member's_sign": {"agree": 3, "disagree": 0}, "on_each_pair's_order": {"agree": 2, "disagree": 0, "too_close_to_tell": 1}, "mean_difference": -0.143, "mean_absolute_difference_as_percent_of_the_mean_size": 12.0, "mean_absolute_difference_in_changes_between_members_as_percent_of_their_mean_size": 4.7}, "DD-PBE0 against r²SCAN": {"on_each_member's_sign": {"agree": 2, "disagree": 0, "too_close_to_tell": 1}, "on_each_pair's_order": {"agree": 2, "disagree": 0, "too_close_to_tell": 1}, "mean_difference": -0.437, "mean_absolute_difference_as_percent_of_the_mean_size": 36.7, "mean_absolute_difference_in_changes_between_members_as_percent_of_their_mean_size": 15.1}, "HISS against r²SCAN": {"on_each_member's_sign": {"agree": 3, "disagree": 0}, "on_each_pair's_order": {"agree": 2, "disagree": 0, "too_close_to_tell": 1}, "mean_difference": -0.45, "mean_absolute_difference_as_percent_of_the_mean_size": 37.8, "mean_absolute_difference_in_changes_between_members_as_percent_of_their_mean_size": 5.8}, "HSE06, relaxed against r²SCAN": {"on_each_member's_sign": {"agree": 2, "disagree": 0}, "on_each_pair's_order": {"agree": 0, "disagree": 0, "too_close_to_tell": 1}, "mean_difference": -0.18, "mean_absolute_difference_as_percent_of_the_mean_size": 12.4, "mean_absolute_difference_in_changes_between_members_as_percent_of_their_mean_size": null}}}, {"quantity": "the mean over sites of the formation energy at charge −1, in eV", "methods_and_checks": [{"for": ["In₂O₃, in cells of 150 atoms, cooled at 30 K/ps"], "about": "Plane-wave PAW DFT, in periodic amorphous cells of 52 to 72 metal atoms that a learned potential quenched and r²SCAN relaxed. r²SCAN found the structures, and the hybrids are single points there. DD-PBE0 has 1/ε∞ of exact exchange, and HISS is a double range-separated hybrid. \"HSE06, relaxed\" is no single point, but has each structure converged again in HSE06. At each charge DFT relaxed starting structures about the site, and for a full shell that stayed there a learned potential proposed more. The lowest form at the site was taken, which needn't be the lowest in the cell. Where hops were searched, it then settled, step by step, into any lower minimum that it reaches with its electrons kept, either over less than 0.2 eV or, if that minimum is no hop away, by a way no higher than its lowest hop. Values are for the settled form unless they say otherwise. Only forms with the H on metal were searched, and a hydroxyl beside trapped electrons may lie lower, as one did by 1.1 eV in r²SCAN in a cell of amorphous SnO₂. Further electrons count as the defect's if a metal within 4.2 Å of the H has a good share of them, so their trap may be a new bond beside it. Some starts at −1 moved metals, an O or the H by 1 to 3 Å to make room for one, and how fast such a form arises is unknown. The learned potential followed up only the first round of those starts, and only where that gave a new or lower form. A formation energy has the Fermi level at the conduction edge, counts O from ½O₂ and H from ½H₂ at rest, and has Kumagai and Oba's correction for a charge's images. A level (q/q′) is the Fermi level at which those charges tie. Levels are counted from the same method's conduction edge in the perfect cell, with its atoms at rest, so a negative one is in the gap and a positive one in the band. A site that has no such form, as one that traps nothing, has no value. Two sites of a cell that give the same values, as where they lead to one form, count once. The methods share their sites, so they can agree on a difference that is only the sites' scatter, and the margin is only about one standard error of a difference. A random sample of defects was repeated, across some tens of amorphous oxides of In or Sn with various other cations. From each method's conduction edge, 136 levels lay on average 0.53 eV higher in r²SCAN than in the RPA with G₀W₀'s edge, and 0.38 higher in HSE06 (20 and 14% of G₀W₀'s gap). DD-PBE0's and HISS's differed from the RPA's by 2 and 4% of it (root mean squares), though their gaps are 19 and 23% wider. None of those was a one-electron level, or that of a hydroxyl's own search. Shallow forms may ionise in a larger cell. Nothing that this method gives for defects in this film has been checked against measurements. Against six measured amorphous oxides with Sn or Mg, HSE06's gaps were on average 31% too narrow, and HISS's and DD-PBE0's 12 and 15% off (root mean squares). What follows is of the same method in oxides of In, Ga and Zn alone. We found no measured thermodynamic level or formation energy of this defect in an amorphous film, so those and their trends with composition are unchecked. In crystalline ZnO, r²SCAN makes H on an O site a shallow donor, as is observed. Five of hydrogen's harmonic wavenumbers in crystalline ZnO and In₂O₃ were 5.3% from measured ones in r²SCAN (root mean square, with the stretches' anharmonicity taken out), which just misses our bar of 5%. This defect's two were 8% low and 5% high. HSE06's gap of amorphous InGaZnO₄ is 21% under measured ones, and DD-PBE0's and HISS's are 8 to 9% over."}, {"for": ["In:W = 14:1, in cells of 156 atoms, cooled at 30 K/ps", "In:W = 5:1, in cells of 165 atoms, cooled at 30 K/ps"], "about": "Plane-wave PAW DFT, in periodic amorphous cells of 52 to 72 metal atoms that a learned potential quenched and r²SCAN relaxed. r²SCAN found the structures, and the hybrids are single points there. DD-PBE0 has 1/ε∞ of exact exchange, and HISS is a double range-separated hybrid. \"HSE06, relaxed\" is no single point, but has each structure converged again in HSE06. At each charge DFT relaxed starting structures about the site, and for a full shell that stayed there a learned potential proposed more. The lowest form at the site was taken, which needn't be the lowest in the cell. Where hops were searched, it then settled, step by step, into any lower minimum that it reaches with its electrons kept, either over less than 0.2 eV or, if that minimum is no hop away, by a way no higher than its lowest hop. Values are for the settled form unless they say otherwise. No search was made for single electrons on one or two W ions, which r²SCAN may not hold. Only forms with the H on metal were searched, and a hydroxyl beside trapped electrons may lie lower, as one did by 1.1 eV in r²SCAN in a cell of amorphous SnO₂. Further electrons count as the defect's if a metal within 4.2 Å of the H has a good share of them, so their trap may be a new bond beside it. Some starts at −1 moved metals, an O or the H by 1 to 3 Å to make room for one, and how fast such a form arises is unknown. The learned potential followed up only the first round of those starts, and only where that gave a new or lower form. A formation energy has the Fermi level at the conduction edge, counts O from ½O₂ and H from ½H₂ at rest, and has Kumagai and Oba's correction for a charge's images. A level (q/q′) is the Fermi level at which those charges tie. Levels are counted from the same method's conduction edge in the perfect cell, with its atoms at rest, so a negative one is in the gap and a positive one in the band. A site that has no such form, as one that traps nothing, has no value. Two sites of a cell that give the same values, as where they lead to one form, count once. The methods share their sites, so they can agree on a difference that is only the sites' scatter, and the margin is only about one standard error of a difference. A random sample of defects was repeated, across some tens of amorphous oxides of In or Sn with various other cations. From each method's conduction edge, 136 levels lay on average 0.53 eV higher in r²SCAN than in the RPA with G₀W₀'s edge, and 0.38 higher in HSE06 (20 and 14% of G₀W₀'s gap). DD-PBE0's and HISS's differed from the RPA's by 2 and 4% of it (root mean squares), though their gaps are 19 and 23% wider. None of those was a one-electron level, or that of a hydroxyl's own search. Shallow forms may ionise in a larger cell. Nothing that this method gives for defects in this film has been checked against measurements. Against six measured amorphous oxides with Sn or Mg, HSE06's gaps were on average 31% too narrow, and HISS's and DD-PBE0's 12 and 15% off (root mean squares). What follows is of the same method in oxides of In, Ga and Zn alone. We found no measured thermodynamic level or formation energy of this defect in an amorphous film, so those and their trends with composition are unchecked. In crystalline ZnO, r²SCAN makes H on an O site a shallow donor, as is observed. Five of hydrogen's harmonic wavenumbers in crystalline ZnO and In₂O₃ were 5.3% from measured ones in r²SCAN (root mean square, with the stretches' anharmonicity taken out), which just misses our bar of 5%. This defect's two were 8% low and 5% high. HSE06's gap of amorphous InGaZnO₄ is 21% under measured ones, and DD-PBE0's and HISS's are 8 to 9% over."}], "members": [{"member": "In₂O₃, in cells of 150 atoms, cooled at 30 K/ps", "note": "Over 9 of 12 sites, with a standard error of about 0.28. At 8 of those 9 sites it rests on a form that is shallow in r²SCAN, with a filled level over the conduction edge or within 0.3 eV of it, and half or more of such forms ionised in a larger cell of an In–Ga–Zn oxide.", "r²SCAN": 5.25, "HSE06": 4.92, "DD-PBE0": 4.66, "HISS": 4.99, "HSE06, relaxed": 4.85}, {"member": "In:W = 14:1, in cells of 156 atoms, cooled at 30 K/ps", "note": "Over 12 of 12 sites, with a standard error of about 0.23. At 1 of the film's sites the form at charge −1 lies over 1 eV above another trap that its search found, and such sites raise the mean. At 8 of those 12 sites it rests on a form that is shallow in r²SCAN, with a filled level over the conduction edge or within 0.3 eV of it, and half or more of such forms ionised in a larger cell of an In–Ga–Zn oxide.", "r²SCAN": 5.21, "HSE06": 4.77, "DD-PBE0": 4.51, "HISS": 4.75, "HSE06, relaxed": 4.71}, {"member": "In:W = 5:1, in cells of 165 atoms, cooled at 30 K/ps", "note": "Over 11 of 12 sites, with a standard error of about 0.11. At 3 of those 11 sites it rests on a form that is shallow in r²SCAN, with a filled level over the conduction edge or within 0.3 eV of it, and half or more of such forms ionised in a larger cell of an In–Ga–Zn oxide.", "r²SCAN": 4.35, "HSE06": 3.95, "DD-PBE0": 3.63, "HISS": 4.04, "HSE06, relaxed": 3.91}], "agreement": {"margin": 0.39, "all methods": {"on_each_member's_sign": {"agree": 3, "disagree": 0}, "on_each_pair's_order": {"agree": 2, "disagree": 0, "too_close_to_tell": 1}}, "HSE06 against r²SCAN": {"on_each_member's_sign": {"agree": 3, "disagree": 0}, "on_each_pair's_order": {"agree": 2, "disagree": 0, "too_close_to_tell": 1}, "mean_difference": -0.39, "mean_absolute_difference_as_percent_of_the_mean_size": 7.9, "mean_absolute_difference_in_changes_between_members_as_percent_of_their_mean_size": 12.2}, "DD-PBE0 against r²SCAN": {"on_each_member's_sign": {"agree": 3, "disagree": 0}, "on_each_pair's_order": {"agree": 2, "disagree": 0, "too_close_to_tell": 1}, "mean_difference": -0.67, "mean_absolute_difference_as_percent_of_the_mean_size": 13.6, "mean_absolute_difference_in_changes_between_members_as_percent_of_their_mean_size": 14.4}, "HISS against r²SCAN": {"on_each_member's_sign": {"agree": 3, "disagree": 0}, "on_each_pair's_order": {"agree": 2, "disagree": 0, "too_close_to_tell": 1}, "mean_difference": -0.343, "mean_absolute_difference_as_percent_of_the_mean_size": 7.0, "mean_absolute_difference_in_changes_between_members_as_percent_of_their_mean_size": 22.2}, "HSE06, relaxed against r²SCAN": {"on_each_member's_sign": {"agree": 3, "disagree": 0}, "on_each_pair's_order": {"agree": 2, "disagree": 0, "too_close_to_tell": 1}, "mean_difference": -0.447, "mean_absolute_difference_as_percent_of_the_mean_size": 9.0, "mean_absolute_difference_in_changes_between_members_as_percent_of_their_mean_size": 11.1}}}, {"quantity": "the mean over sites of the trapped electrons' Kohn–Sham level, where it's the highest filled one, at charge −1, from the conduction edge, in eV", "methods_and_checks": [{"for": ["In₂O₃, in cells of 150 atoms, cooled at 30 K/ps"], "about": "Plane-wave PAW DFT, in periodic amorphous cells of 52 to 72 metal atoms that a learned potential quenched and r²SCAN relaxed. r²SCAN found the structures, and the hybrids are single points there. DD-PBE0 has 1/ε∞ of exact exchange, and HISS is a double range-separated hybrid. \"HSE06, relaxed\" is no single point, but has each structure converged again in HSE06. At each charge DFT relaxed starting structures about the site, and for a full shell that stayed there a learned potential proposed more. The lowest form at the site was taken, which needn't be the lowest in the cell. Where hops were searched, it then settled, step by step, into any lower minimum that it reaches with its electrons kept, either over less than 0.2 eV or, if that minimum is no hop away, by a way no higher than its lowest hop. Values are for the settled form unless they say otherwise. Only forms with the H on metal were searched, and a hydroxyl beside trapped electrons may lie lower, as one did by 1.1 eV in r²SCAN in a cell of amorphous SnO₂. Further electrons count as the defect's if a metal within 4.2 Å of the H has a good share of them, so their trap may be a new bond beside it. Some starts at −1 moved metals, an O or the H by 1 to 3 Å to make room for one, and how fast such a form arises is unknown. The learned potential followed up only the first round of those starts, and only where that gave a new or lower form. A formation energy has the Fermi level at the conduction edge, counts O from ½O₂ and H from ½H₂ at rest, and has Kumagai and Oba's correction for a charge's images. A level (q/q′) is the Fermi level at which those charges tie. Levels are counted from the same method's conduction edge in the perfect cell, with its atoms at rest, so a negative one is in the gap and a positive one in the band. A site that has no such form, as one that traps nothing, has no value. Two sites of a cell that give the same values, as where they lead to one form, count once. The methods share their sites, so they can agree on a difference that is only the sites' scatter, and the margin is only about one standard error of a difference. A random sample of defects was repeated, across some tens of amorphous oxides of In or Sn with various other cations. From each method's conduction edge, 136 levels lay on average 0.53 eV higher in r²SCAN than in the RPA with G₀W₀'s edge, and 0.38 higher in HSE06 (20 and 14% of G₀W₀'s gap). DD-PBE0's and HISS's differed from the RPA's by 2 and 4% of it (root mean squares), though their gaps are 19 and 23% wider. None of those was a one-electron level, or that of a hydroxyl's own search. Shallow forms may ionise in a larger cell. Nothing that this method gives for defects in this film has been checked against measurements. Against six measured amorphous oxides with Sn or Mg, HSE06's gaps were on average 31% too narrow, and HISS's and DD-PBE0's 12 and 15% off (root mean squares). What follows is of the same method in oxides of In, Ga and Zn alone. We found no measured thermodynamic level or formation energy of this defect in an amorphous film, so those and their trends with composition are unchecked. In crystalline ZnO, r²SCAN makes H on an O site a shallow donor, as is observed. Five of hydrogen's harmonic wavenumbers in crystalline ZnO and In₂O₃ were 5.3% from measured ones in r²SCAN (root mean square, with the stretches' anharmonicity taken out), which just misses our bar of 5%. This defect's two were 8% low and 5% high. HSE06's gap of amorphous InGaZnO₄ is 21% under measured ones, and DD-PBE0's and HISS's are 8 to 9% over."}, {"for": ["In:W = 14:1, in cells of 156 atoms, cooled at 30 K/ps", "In:W = 5:1, in cells of 165 atoms, cooled at 30 K/ps"], "about": "Plane-wave PAW DFT, in periodic amorphous cells of 52 to 72 metal atoms that a learned potential quenched and r²SCAN relaxed. r²SCAN found the structures, and the hybrids are single points there. DD-PBE0 has 1/ε∞ of exact exchange, and HISS is a double range-separated hybrid. \"HSE06, relaxed\" is no single point, but has each structure converged again in HSE06. At each charge DFT relaxed starting structures about the site, and for a full shell that stayed there a learned potential proposed more. The lowest form at the site was taken, which needn't be the lowest in the cell. Where hops were searched, it then settled, step by step, into any lower minimum that it reaches with its electrons kept, either over less than 0.2 eV or, if that minimum is no hop away, by a way no higher than its lowest hop. Values are for the settled form unless they say otherwise. No search was made for single electrons on one or two W ions, which r²SCAN may not hold. Only forms with the H on metal were searched, and a hydroxyl beside trapped electrons may lie lower, as one did by 1.1 eV in r²SCAN in a cell of amorphous SnO₂. Further electrons count as the defect's if a metal within 4.2 Å of the H has a good share of them, so their trap may be a new bond beside it. Some starts at −1 moved metals, an O or the H by 1 to 3 Å to make room for one, and how fast such a form arises is unknown. The learned potential followed up only the first round of those starts, and only where that gave a new or lower form. A formation energy has the Fermi level at the conduction edge, counts O from ½O₂ and H from ½H₂ at rest, and has Kumagai and Oba's correction for a charge's images. A level (q/q′) is the Fermi level at which those charges tie. Levels are counted from the same method's conduction edge in the perfect cell, with its atoms at rest, so a negative one is in the gap and a positive one in the band. A site that has no such form, as one that traps nothing, has no value. Two sites of a cell that give the same values, as where they lead to one form, count once. The methods share their sites, so they can agree on a difference that is only the sites' scatter, and the margin is only about one standard error of a difference. A random sample of defects was repeated, across some tens of amorphous oxides of In or Sn with various other cations. From each method's conduction edge, 136 levels lay on average 0.53 eV higher in r²SCAN than in the RPA with G₀W₀'s edge, and 0.38 higher in HSE06 (20 and 14% of G₀W₀'s gap). DD-PBE0's and HISS's differed from the RPA's by 2 and 4% of it (root mean squares), though their gaps are 19 and 23% wider. None of those was a one-electron level, or that of a hydroxyl's own search. Shallow forms may ionise in a larger cell. Nothing that this method gives for defects in this film has been checked against measurements. Against six measured amorphous oxides with Sn or Mg, HSE06's gaps were on average 31% too narrow, and HISS's and DD-PBE0's 12 and 15% off (root mean squares). What follows is of the same method in oxides of In, Ga and Zn alone. We found no measured thermodynamic level or formation energy of this defect in an amorphous film, so those and their trends with composition are unchecked. In crystalline ZnO, r²SCAN makes H on an O site a shallow donor, as is observed. Five of hydrogen's harmonic wavenumbers in crystalline ZnO and In₂O₃ were 5.3% from measured ones in r²SCAN (root mean square, with the stretches' anharmonicity taken out), which just misses our bar of 5%. This defect's two were 8% low and 5% high. HSE06's gap of amorphous InGaZnO₄ is 21% under measured ones, and DD-PBE0's and HISS's are 8 to 9% over."}], "members": [{"member": "In₂O₃, in cells of 150 atoms, cooled at 30 K/ps", "note": "Over 9 of 12 sites, with a standard error of about 0.11. It leaves out any site whose level is buried in the valence band in one of these methods, and so may be too shallow. At 8 of those 9 sites it rests on a form that is shallow in r²SCAN, with a filled level over the conduction edge or within 0.3 eV of it, and half or more of such forms ionised in a larger cell of an In–Ga–Zn oxide.", "r²SCAN": 0.18, "HSE06": -0.25, "DD-PBE0": -0.81, "HISS": -0.7, "HSE06, relaxed": -0.38}, {"member": "In:W = 14:1, in cells of 156 atoms, cooled at 30 K/ps", "note": "Over 12 of 12 sites, with a standard error of about 0.10. It leaves out any site whose level is buried in the valence band in one of these methods, and so may be too shallow. At 8 of those 12 sites it rests on a form that is shallow in r²SCAN, with a filled level over the conduction edge or within 0.3 eV of it, and half or more of such forms ionised in a larger cell of an In–Ga–Zn oxide.", "r²SCAN": -0.12, "HSE06": -0.61, "DD-PBE0": -1.2, "HISS": -1.12, "HSE06, relaxed": -0.75}, {"member": "In:W = 5:1, in cells of 165 atoms, cooled at 30 K/ps", "note": "Over 11 of 12 sites, with a standard error of about 0.12. It leaves out any site whose level is buried in the valence band in one of these methods, and so may be too shallow. At 3 of those 11 sites it rests on a form that is shallow in r²SCAN, with a filled level over the conduction edge or within 0.3 eV of it, and half or more of such forms ionised in a larger cell of an In–Ga–Zn oxide.", "r²SCAN": -0.64, "HSE06": -1.16, "DD-PBE0": -1.89, "HISS": -1.61, "HSE06, relaxed": -1.28}], "agreement": {"margin": 0.16, "all methods": {"on_each_member's_sign": {"agree": 1, "disagree": 1, "too_close_to_tell": 1}, "on_each_pair's_order": {"agree": 3, "disagree": 0}}, "HSE06 against r²SCAN": {"on_each_member's_sign": {"agree": 1, "disagree": 1, "too_close_to_tell": 1}, "on_each_pair's_order": {"agree": 3, "disagree": 0}, "mean_difference": -0.48, "mean_absolute_difference_as_percent_of_the_mean_size": 153.2, "mean_absolute_difference_in_changes_between_members_as_percent_of_their_mean_size": 11.0}, "DD-PBE0 against r²SCAN": {"on_each_member's_sign": {"agree": 1, "disagree": 1, "too_close_to_tell": 1}, "on_each_pair's_order": {"agree": 3, "disagree": 0}, "mean_difference": -1.11, "mean_absolute_difference_as_percent_of_the_mean_size": 353.2, "mean_absolute_difference_in_changes_between_members_as_percent_of_their_mean_size": 31.7}, "HISS against r²SCAN": {"on_each_member's_sign": {"agree": 1, "disagree": 1, "too_close_to_tell": 1}, "on_each_pair's_order": {"agree": 3, "disagree": 0}, "mean_difference": -0.95, "mean_absolute_difference_as_percent_of_the_mean_size": 303.2, "mean_absolute_difference_in_changes_between_members_as_percent_of_their_mean_size": 14.6}, "HSE06, relaxed against r²SCAN": {"on_each_member's_sign": {"agree": 1, "disagree": 1, "too_close_to_tell": 1}, "on_each_pair's_order": {"agree": 3, "disagree": 0}, "mean_difference": -0.61, "mean_absolute_difference_as_percent_of_the_mean_size": 194.7, "mean_absolute_difference_in_changes_between_members_as_percent_of_their_mean_size": 9.8}}}, {"quantity": "the mean over sites of the barrier of the lowest hop found at charge +1 (from H on metal to a hydroxyl), in eV", "methods_and_checks": [{"for": ["In₂O₃, in cells of 150 atoms, cooled at 30 K/ps"], "about": "Plane-wave PAW DFT, in periodic amorphous cells of 52 to 72 metal atoms that a learned potential quenched and r²SCAN relaxed. r²SCAN found the structures, and the hybrids are single points there. DD-PBE0 has 1/ε∞ of exact exchange, and HISS is a double range-separated hybrid. \"HSE06, relaxed\" is no single point, but has each structure converged again in HSE06. At each charge DFT relaxed starting structures about the site, and for a full shell that stayed there a learned potential proposed more. The lowest form at the site was taken, which needn't be the lowest in the cell. Where hops were searched, it then settled, step by step, into any lower minimum that it reaches with its electrons kept, either over less than 0.2 eV or, if that minimum is no hop away, by a way no higher than its lowest hop. Values are for the settled form unless they say otherwise. Only forms with the H on metal were searched, and a hydroxyl beside trapped electrons may lie lower, as one did by 1.1 eV in r²SCAN in a cell of amorphous SnO₂. Further electrons count as the defect's if a metal within 4.2 Å of the H has a good share of them, so their trap may be a new bond beside it. Some starts at −1 moved metals, an O or the H by 1 to 3 Å to make room for one, and how fast such a form arises is unknown. The learned potential followed up only the first round of those starts, and only where that gave a new or lower form. A hop moves an O or H by over 1.5 Å to another site, or changes what an H is bonded to. It keeps any trapped electrons at every minimum and saddle on its way, and in r²SCAN has a barrier back of at least 0.15 eV. Its barrier is r²SCAN's highest saddle over the start, with no zero-point energy or correction for images. Where it has several, those within 0.1 eV of that one were tested too, and some lower ones, as where its prefactor is large. Its rate adds the waiting time over any of them that lengthens the wait by a quarter or more in some method. An untested one may still be the slowest. A rate is along that one way, and counts no time in any minimum but the start. A hop's end may fall further. A single hop may be undone, so these aren't the activation energies of diffusion. A hop is a site's lowest of its sort in r²SCAN, even where the defect would sooner ionise. A site has no value where none of that sort was converged, and may have none where its search suggests a lower one, so those that have one needn't be typical. Nor has it one in a method in which the hop is shallow, with a filled level at its start or a counted saddle over the conduction edge or within 0.3 eV of it. Two sites of a cell that give the same values, as where they lead to one form, count once. The methods share their sites, so they can agree on a difference that is only the sites' scatter, and the margin is only about one standard error of a difference. A random sample of defects was repeated, across some tens of amorphous oxides of In or Sn with various other cations. Against the RPA at the same structures, 227 barriers differed by 14% of their mean in r²SCAN, 8% in HSE06, 7% in DD-PBE0 and 18% in HISS (root mean squares). On average r²SCAN's were 7% lower, and HISS's 7% higher. The following tests are of the same methods in amorphous In–Ga–Zn oxides, and not in this film. Converged again in cells eight times as large, in r²SCAN at the lower cutoff, 61 barriers moved by 0.10 eV (root mean square; 12% of their mean), and most where the defect rearranges the film widely. Nine more had saddles whose filled level lay over r²SCAN's conduction edge or within 0.3 eV of it, and at least four of those ionised. Even with their electrons kept at the defect, the nine fell by 25% on average (17% in HSE06 at those structures), and two by over 75%. Nothing that this method gives for defects in this film has been checked against measurements. Against six measured amorphous oxides with Sn or Mg, HSE06's gaps were on average 31% too narrow, and HISS's and DD-PBE0's 12 and 15% off (root mean squares). What follows is of the same method in oxides of In, Ga and Zn alone. We found no measured barrier or rate that is known to be this defect's, so these values are unchecked. Models of films' anneals and transistors' drift that were built on like calculations have missed their tests against measurements."}, {"for": ["In:W = 14:1, in cells of 156 atoms, cooled at 30 K/ps", "In:W = 5:1, in cells of 165 atoms, cooled at 30 K/ps"], "about": "Plane-wave PAW DFT, in periodic amorphous cells of 52 to 72 metal atoms that a learned potential quenched and r²SCAN relaxed. r²SCAN found the structures, and the hybrids are single points there. DD-PBE0 has 1/ε∞ of exact exchange, and HISS is a double range-separated hybrid. \"HSE06, relaxed\" is no single point, but has each structure converged again in HSE06. At each charge DFT relaxed starting structures about the site, and for a full shell that stayed there a learned potential proposed more. The lowest form at the site was taken, which needn't be the lowest in the cell. Where hops were searched, it then settled, step by step, into any lower minimum that it reaches with its electrons kept, either over less than 0.2 eV or, if that minimum is no hop away, by a way no higher than its lowest hop. Values are for the settled form unless they say otherwise. No search was made for single electrons on one or two W ions, which r²SCAN may not hold. Only forms with the H on metal were searched, and a hydroxyl beside trapped electrons may lie lower, as one did by 1.1 eV in r²SCAN in a cell of amorphous SnO₂. Further electrons count as the defect's if a metal within 4.2 Å of the H has a good share of them, so their trap may be a new bond beside it. Some starts at −1 moved metals, an O or the H by 1 to 3 Å to make room for one, and how fast such a form arises is unknown. The learned potential followed up only the first round of those starts, and only where that gave a new or lower form. A hop moves an O or H by over 1.5 Å to another site, or changes what an H is bonded to. It keeps any trapped electrons at every minimum and saddle on its way, and in r²SCAN has a barrier back of at least 0.15 eV. Its barrier is r²SCAN's highest saddle over the start, with no zero-point energy or correction for images. Where it has several, those within 0.1 eV of that one were tested too, and some lower ones, as where its prefactor is large. Its rate adds the waiting time over any of them that lengthens the wait by a quarter or more in some method. An untested one may still be the slowest. A rate is along that one way, and counts no time in any minimum but the start. A hop's end may fall further. A single hop may be undone, so these aren't the activation energies of diffusion. A hop is a site's lowest of its sort in r²SCAN, even where the defect would sooner ionise. A site has no value where none of that sort was converged, and may have none where its search suggests a lower one, so those that have one needn't be typical. Nor has it one in a method in which the hop is shallow, with a filled level at its start or a counted saddle over the conduction edge or within 0.3 eV of it. Two sites of a cell that give the same values, as where they lead to one form, count once. The methods share their sites, so they can agree on a difference that is only the sites' scatter, and the margin is only about one standard error of a difference. A random sample of defects was repeated, across some tens of amorphous oxides of In or Sn with various other cations. Against the RPA at the same structures, 227 barriers differed by 14% of their mean in r²SCAN, 8% in HSE06, 7% in DD-PBE0 and 18% in HISS (root mean squares). On average r²SCAN's were 7% lower, and HISS's 7% higher. The following tests are of the same methods in amorphous In–Ga–Zn oxides, and not in this film. Converged again in cells eight times as large, in r²SCAN at the lower cutoff, 61 barriers moved by 0.10 eV (root mean square; 12% of their mean), and most where the defect rearranges the film widely. Nine more had saddles whose filled level lay over r²SCAN's conduction edge or within 0.3 eV of it, and at least four of those ionised. Even with their electrons kept at the defect, the nine fell by 25% on average (17% in HSE06 at those structures), and two by over 75%. Nothing that this method gives for defects in this film has been checked against measurements. Against six measured amorphous oxides with Sn or Mg, HSE06's gaps were on average 31% too narrow, and HISS's and DD-PBE0's 12 and 15% off (root mean squares). What follows is of the same method in oxides of In, Ga and Zn alone. We found no measured barrier or rate that is known to be this defect's, so these values are unchecked. Models of films' anneals and transistors' drift that were built on like calculations have missed their tests against measurements."}], "members": [{"member": "In₂O₃, in cells of 150 atoms, cooled at 30 K/ps", "note": "Over 5 of 12 sites, with a standard error of about 0.14. In r²SCAN the defect would probably ionise first at 2 of them.", "r²SCAN": 1.03, "HSE06": 1.1, "DD-PBE0": 1.1, "HISS": 1.35, "HSE06, relaxed": 1.1}, {"member": "In:W = 14:1, in cells of 156 atoms, cooled at 30 K/ps", "note": "Over 6 of 12 sites, with a standard error of about 0.06. In r²SCAN the defect would probably ionise first at 4 of them.", "r²SCAN": 1.35, "HSE06": 1.37, "DD-PBE0": 1.37, "HISS": 1.58, "HSE06, relaxed": 1.36}, {"member": "In:W = 5:1, in cells of 165 atoms, cooled at 30 K/ps", "note": "Over 11 of 12 sites, with a standard error of about 0.09. In r²SCAN the defect would probably ionise first at 1 of them.", "r²SCAN": 1.13, "HSE06": 1.15, "DD-PBE0": 1.17, "HISS": 1.34, "HSE06, relaxed": 1.15}], "agreement": {"margin": 0.2, "all methods": {"on_each_member's_sign": {"agree": 3, "disagree": 0}, "on_each_pair's_order": {"agree": 1, "disagree": 0, "too_close_to_tell": 2}}, "HSE06 against r²SCAN": {"on_each_member's_sign": {"agree": 3, "disagree": 0}, "on_each_pair's_order": {"agree": 2, "disagree": 0, "too_close_to_tell": 1}, "mean_difference": 0.0367, "mean_absolute_difference_as_percent_of_the_mean_size": 3.1, "mean_absolute_difference_in_changes_between_members_as_percent_of_their_mean_size": 15.6}, "DD-PBE0 against r²SCAN": {"on_each_member's_sign": {"agree": 3, "disagree": 0}, "on_each_pair's_order": {"agree": 1, "disagree": 0, "too_close_to_tell": 2}, "mean_difference": 0.0433, "mean_absolute_difference_as_percent_of_the_mean_size": 3.7, "mean_absolute_difference_in_changes_between_members_as_percent_of_their_mean_size": 15.6}, "HISS against r²SCAN": {"on_each_member's_sign": {"agree": 3, "disagree": 0}, "on_each_pair's_order": {"agree": 2, "disagree": 0, "too_close_to_tell": 1}, "mean_difference": 0.253, "mean_absolute_difference_as_percent_of_the_mean_size": 21.7, "mean_absolute_difference_in_changes_between_members_as_percent_of_their_mean_size": 34.4}, "HSE06, relaxed against r²SCAN": {"on_each_member's_sign": {"agree": 3, "disagree": 0}, "on_each_pair's_order": {"agree": 2, "disagree": 0, "too_close_to_tell": 1}, "mean_difference": 0.0333, "mean_absolute_difference_as_percent_of_the_mean_size": 2.8, "mean_absolute_difference_in_changes_between_members_as_percent_of_their_mean_size": 18.8}}}, {"quantity": "the mean over sites of log10 of the rate per second of the lowest hop found at charge +1 (from H on metal to a hydroxyl), at 400 °C", "methods_and_checks": [{"for": ["In₂O₃, in cells of 150 atoms, cooled at 30 K/ps"], "about": "Plane-wave PAW DFT, in periodic amorphous cells of 52 to 72 metal atoms that a learned potential quenched and r²SCAN relaxed. r²SCAN found the structures, and the hybrids are single points there. DD-PBE0 has 1/ε∞ of exact exchange, and HISS is a double range-separated hybrid. \"HSE06, relaxed\" is no single point, but has each structure converged again in HSE06. At each charge DFT relaxed starting structures about the site, and for a full shell that stayed there a learned potential proposed more. The lowest form at the site was taken, which needn't be the lowest in the cell. Where hops were searched, it then settled, step by step, into any lower minimum that it reaches with its electrons kept, either over less than 0.2 eV or, if that minimum is no hop away, by a way no higher than its lowest hop. Values are for the settled form unless they say otherwise. Only forms with the H on metal were searched, and a hydroxyl beside trapped electrons may lie lower, as one did by 1.1 eV in r²SCAN in a cell of amorphous SnO₂. Further electrons count as the defect's if a metal within 4.2 Å of the H has a good share of them, so their trap may be a new bond beside it. Some starts at −1 moved metals, an O or the H by 1 to 3 Å to make room for one, and how fast such a form arises is unknown. The learned potential followed up only the first round of those starts, and only where that gave a new or lower form. A hop moves an O or H by over 1.5 Å to another site, or changes what an H is bonded to. It keeps any trapped electrons at every minimum and saddle on its way, and in r²SCAN has a barrier back of at least 0.15 eV. Its barrier is r²SCAN's highest saddle over the start, with no zero-point energy or correction for images. Where it has several, those within 0.1 eV of that one were tested too, and some lower ones, as where its prefactor is large. Its rate adds the waiting time over any of them that lengthens the wait by a quarter or more in some method. An untested one may still be the slowest. A rate is along that one way, and counts no time in any minimum but the start. A hop's end may fall further. A single hop may be undone, so these aren't the activation energies of diffusion. A hop is a site's lowest of its sort in r²SCAN, even where the defect would sooner ionise. A site has no value where none of that sort was converged, and may have none where its search suggests a lower one, so those that have one needn't be typical. Nor has it one in a method in which the hop is shallow, with a filled level at its start or a counted saddle over the conduction edge or within 0.3 eV of it. Rates are from harmonic transition-state theory with quantum modes and no thermal expansion, times Skodje and Truhlar's tunnelling factor for a parabolic barrier. A prefactor is one saddle's rate divided by exp(−barrier/kT), so it includes the zero-point energy, which the barrier leaves out. Every method's rate has r²SCAN's prefactor, in which any other mode within 15 cm⁻¹ of zero counts as 15. Two sites of a cell that give the same values, as where they lead to one form, count once. The methods share their sites, so they can agree on a difference that is only the sites' scatter, and the margin is only about one standard error of a difference. A random sample of defects was repeated, across some tens of amorphous oxides of In or Sn with various other cations. Against the RPA at the same structures, 227 barriers differed by 14% of their mean in r²SCAN, 8% in HSE06, 7% in DD-PBE0 and 18% in HISS (root mean squares). On average r²SCAN's were 7% lower, and HISS's 7% higher. The following tests are of the same methods in amorphous In–Ga–Zn oxides, and not in this film. Converged again in cells eight times as large, in r²SCAN at the lower cutoff, 61 barriers moved by 0.10 eV (root mean square; 12% of their mean), and most where the defect rearranges the film widely. Nine more had saddles whose filled level lay over r²SCAN's conduction edge or within 0.3 eV of it, and at least four of those ionised. Even with their electrons kept at the defect, the nine fell by 25% on average (17% in HSE06 at those structures), and two by over 75%. Nothing that this method gives for defects in this film has been checked against measurements. Against six measured amorphous oxides with Sn or Mg, HSE06's gaps were on average 31% too narrow, and HISS's and DD-PBE0's 12 and 15% off (root mean squares). What follows is of the same method in oxides of In, Ga and Zn alone. We found no measured barrier or rate that is known to be this defect's, so these values are unchecked. Models of films' anneals and transistors' drift that were built on like calculations have missed their tests against measurements."}, {"for": ["In:W = 14:1, in cells of 156 atoms, cooled at 30 K/ps", "In:W = 5:1, in cells of 165 atoms, cooled at 30 K/ps"], "about": "Plane-wave PAW DFT, in periodic amorphous cells of 52 to 72 metal atoms that a learned potential quenched and r²SCAN relaxed. r²SCAN found the structures, and the hybrids are single points there. DD-PBE0 has 1/ε∞ of exact exchange, and HISS is a double range-separated hybrid. \"HSE06, relaxed\" is no single point, but has each structure converged again in HSE06. At each charge DFT relaxed starting structures about the site, and for a full shell that stayed there a learned potential proposed more. The lowest form at the site was taken, which needn't be the lowest in the cell. Where hops were searched, it then settled, step by step, into any lower minimum that it reaches with its electrons kept, either over less than 0.2 eV or, if that minimum is no hop away, by a way no higher than its lowest hop. Values are for the settled form unless they say otherwise. No search was made for single electrons on one or two W ions, which r²SCAN may not hold. Only forms with the H on metal were searched, and a hydroxyl beside trapped electrons may lie lower, as one did by 1.1 eV in r²SCAN in a cell of amorphous SnO₂. Further electrons count as the defect's if a metal within 4.2 Å of the H has a good share of them, so their trap may be a new bond beside it. Some starts at −1 moved metals, an O or the H by 1 to 3 Å to make room for one, and how fast such a form arises is unknown. The learned potential followed up only the first round of those starts, and only where that gave a new or lower form. A hop moves an O or H by over 1.5 Å to another site, or changes what an H is bonded to. It keeps any trapped electrons at every minimum and saddle on its way, and in r²SCAN has a barrier back of at least 0.15 eV. Its barrier is r²SCAN's highest saddle over the start, with no zero-point energy or correction for images. Where it has several, those within 0.1 eV of that one were tested too, and some lower ones, as where its prefactor is large. Its rate adds the waiting time over any of them that lengthens the wait by a quarter or more in some method. An untested one may still be the slowest. A rate is along that one way, and counts no time in any minimum but the start. A hop's end may fall further. A single hop may be undone, so these aren't the activation energies of diffusion. A hop is a site's lowest of its sort in r²SCAN, even where the defect would sooner ionise. A site has no value where none of that sort was converged, and may have none where its search suggests a lower one, so those that have one needn't be typical. Nor has it one in a method in which the hop is shallow, with a filled level at its start or a counted saddle over the conduction edge or within 0.3 eV of it. Rates are from harmonic transition-state theory with quantum modes and no thermal expansion, times Skodje and Truhlar's tunnelling factor for a parabolic barrier. A prefactor is one saddle's rate divided by exp(−barrier/kT), so it includes the zero-point energy, which the barrier leaves out. Every method's rate has r²SCAN's prefactor, in which any other mode within 15 cm⁻¹ of zero counts as 15. Two sites of a cell that give the same values, as where they lead to one form, count once. The methods share their sites, so they can agree on a difference that is only the sites' scatter, and the margin is only about one standard error of a difference. A random sample of defects was repeated, across some tens of amorphous oxides of In or Sn with various other cations. Against the RPA at the same structures, 227 barriers differed by 14% of their mean in r²SCAN, 8% in HSE06, 7% in DD-PBE0 and 18% in HISS (root mean squares). On average r²SCAN's were 7% lower, and HISS's 7% higher. The following tests are of the same methods in amorphous In–Ga–Zn oxides, and not in this film. Converged again in cells eight times as large, in r²SCAN at the lower cutoff, 61 barriers moved by 0.10 eV (root mean square; 12% of their mean), and most where the defect rearranges the film widely. Nine more had saddles whose filled level lay over r²SCAN's conduction edge or within 0.3 eV of it, and at least four of those ionised. Even with their electrons kept at the defect, the nine fell by 25% on average (17% in HSE06 at those structures), and two by over 75%. Nothing that this method gives for defects in this film has been checked against measurements. Against six measured amorphous oxides with Sn or Mg, HSE06's gaps were on average 31% too narrow, and HISS's and DD-PBE0's 12 and 15% off (root mean squares). What follows is of the same method in oxides of In, Ga and Zn alone. We found no measured barrier or rate that is known to be this defect's, so these values are unchecked. Models of films' anneals and transistors' drift that were built on like calculations have missed their tests against measurements."}], "members": [{"member": "In₂O₃, in cells of 150 atoms, cooled at 30 K/ps", "note": "Over 5 of 12 sites, with a standard error of about 1.06. In r²SCAN the defect would probably ionise first at 2 of them.", "r²SCAN": 6.6, "HSE06": 6.0, "DD-PBE0": 6.0, "HISS": 4.1, "HSE06, relaxed": 6.0}, {"member": "In:W = 14:1, in cells of 156 atoms, cooled at 30 K/ps", "note": "Over 6 of 12 sites, with a standard error of about 0.60. In r²SCAN the defect would probably ionise first at 4 of them.", "r²SCAN": 3.8, "HSE06": 3.7, "DD-PBE0": 3.6, "HISS": 2.1, "HSE06, relaxed": 3.8}, {"member": "In:W = 5:1, in cells of 165 atoms, cooled at 30 K/ps", "note": "Over 11 of 12 sites, with a standard error of about 0.66. In r²SCAN the defect would probably ionise first at 1 of them.", "r²SCAN": 5.2, "HSE06": 5.0, "DD-PBE0": 4.8, "HISS": 3.6, "HSE06, relaxed": 5.0}], "agreement": {"margin": 1.51, "all methods": {"on_each_member's_sign": {"agree": 3, "disagree": 0}, "on_each_pair's_order": {"agree": 1, "disagree": 0, "too_close_to_tell": 2}}, "HSE06 against r²SCAN": {"on_each_member's_sign": {"agree": 3, "disagree": 0}, "on_each_pair's_order": {"agree": 1, "disagree": 0, "too_close_to_tell": 2}, "mean_difference": -0.3, "mean_absolute_difference_as_percent_of_the_mean_size": 5.8, "mean_absolute_difference_in_changes_between_members_as_percent_of_their_mean_size": 17.9}, "DD-PBE0 against r²SCAN": {"on_each_member's_sign": {"agree": 3, "disagree": 0}, "on_each_pair's_order": {"agree": 1, "disagree": 0, "too_close_to_tell": 2}, "mean_difference": -0.4, "mean_absolute_difference_as_percent_of_the_mean_size": 7.7, "mean_absolute_difference_in_changes_between_members_as_percent_of_their_mean_size": 14.3}, "HISS against r²SCAN": {"on_each_member's_sign": {"agree": 3, "disagree": 0}, "on_each_pair's_order": {"agree": 1, "disagree": 0, "too_close_to_tell": 2}, "mean_difference": -1.93, "mean_absolute_difference_as_percent_of_the_mean_size": 37.2, "mean_absolute_difference_in_changes_between_members_as_percent_of_their_mean_size": 32.1}, "HSE06, relaxed against r²SCAN": {"on_each_member's_sign": {"agree": 3, "disagree": 0}, "on_each_pair's_order": {"agree": 1, "disagree": 0, "too_close_to_tell": 2}, "mean_difference": -0.267, "mean_absolute_difference_as_percent_of_the_mean_size": 5.1, "mean_absolute_difference_in_changes_between_members_as_percent_of_their_mean_size": 21.4}}}, {"quantity": "the mean over sites of the barrier of the lowest hop found at charge +1 (H moves among the metals), in eV", "methods_and_checks": [{"for": ["In₂O₃, in cells of 150 atoms, cooled at 30 K/ps"], "about": "Plane-wave PAW DFT, in periodic amorphous cells of 52 to 72 metal atoms that a learned potential quenched and r²SCAN relaxed. r²SCAN found the structures, and the hybrids are single points there. DD-PBE0 has 1/ε∞ of exact exchange, and HISS is a double range-separated hybrid. \"HSE06, relaxed\" is no single point, but has each structure converged again in HSE06. At each charge DFT relaxed starting structures about the site, and for a full shell that stayed there a learned potential proposed more. The lowest form at the site was taken, which needn't be the lowest in the cell. Where hops were searched, it then settled, step by step, into any lower minimum that it reaches with its electrons kept, either over less than 0.2 eV or, if that minimum is no hop away, by a way no higher than its lowest hop. Values are for the settled form unless they say otherwise. Only forms with the H on metal were searched, and a hydroxyl beside trapped electrons may lie lower, as one did by 1.1 eV in r²SCAN in a cell of amorphous SnO₂. Further electrons count as the defect's if a metal within 4.2 Å of the H has a good share of them, so their trap may be a new bond beside it. Some starts at −1 moved metals, an O or the H by 1 to 3 Å to make room for one, and how fast such a form arises is unknown. The learned potential followed up only the first round of those starts, and only where that gave a new or lower form. A hop moves an O or H by over 1.5 Å to another site, or changes what an H is bonded to. It keeps any trapped electrons at every minimum and saddle on its way, and in r²SCAN has a barrier back of at least 0.15 eV. Its barrier is r²SCAN's highest saddle over the start, with no zero-point energy or correction for images. Where it has several, those within 0.1 eV of that one were tested too, and some lower ones, as where its prefactor is large. Its rate adds the waiting time over any of them that lengthens the wait by a quarter or more in some method. An untested one may still be the slowest. A rate is along that one way, and counts no time in any minimum but the start. A hop's end may fall further. A single hop may be undone, so these aren't the activation energies of diffusion. A hop is a site's lowest of its sort in r²SCAN, even where the defect would sooner ionise. A site has no value where none of that sort was converged, and may have none where its search suggests a lower one, so those that have one needn't be typical. Nor has it one in a method in which the hop is shallow, with a filled level at its start or a counted saddle over the conduction edge or within 0.3 eV of it. Two sites of a cell that give the same values, as where they lead to one form, count once. The methods share their sites, so they can agree on a difference that is only the sites' scatter, and the margin is only about one standard error of a difference. A random sample of defects was repeated, across some tens of amorphous oxides of In or Sn with various other cations. Against the RPA at the same structures, 227 barriers differed by 14% of their mean in r²SCAN, 8% in HSE06, 7% in DD-PBE0 and 18% in HISS (root mean squares). On average r²SCAN's were 7% lower, and HISS's 7% higher. The following tests are of the same methods in amorphous In–Ga–Zn oxides, and not in this film. Converged again in cells eight times as large, in r²SCAN at the lower cutoff, 61 barriers moved by 0.10 eV (root mean square; 12% of their mean), and most where the defect rearranges the film widely. Nine more had saddles whose filled level lay over r²SCAN's conduction edge or within 0.3 eV of it, and at least four of those ionised. Even with their electrons kept at the defect, the nine fell by 25% on average (17% in HSE06 at those structures), and two by over 75%. Nothing that this method gives for defects in this film has been checked against measurements. Against six measured amorphous oxides with Sn or Mg, HSE06's gaps were on average 31% too narrow, and HISS's and DD-PBE0's 12 and 15% off (root mean squares). What follows is of the same method in oxides of In, Ga and Zn alone. We found no measured barrier or rate that is known to be this defect's, so these values are unchecked. Models of films' anneals and transistors' drift that were built on like calculations have missed their tests against measurements."}, {"for": ["In:W = 5:1, in cells of 165 atoms, cooled at 30 K/ps"], "about": "Plane-wave PAW DFT, in periodic amorphous cells of 52 to 72 metal atoms that a learned potential quenched and r²SCAN relaxed. r²SCAN found the structures, and the hybrids are single points there. DD-PBE0 has 1/ε∞ of exact exchange, and HISS is a double range-separated hybrid. \"HSE06, relaxed\" is no single point, but has each structure converged again in HSE06. At each charge DFT relaxed starting structures about the site, and for a full shell that stayed there a learned potential proposed more. The lowest form at the site was taken, which needn't be the lowest in the cell. Where hops were searched, it then settled, step by step, into any lower minimum that it reaches with its electrons kept, either over less than 0.2 eV or, if that minimum is no hop away, by a way no higher than its lowest hop. Values are for the settled form unless they say otherwise. No search was made for single electrons on one or two W ions, which r²SCAN may not hold. Only forms with the H on metal were searched, and a hydroxyl beside trapped electrons may lie lower, as one did by 1.1 eV in r²SCAN in a cell of amorphous SnO₂. Further electrons count as the defect's if a metal within 4.2 Å of the H has a good share of them, so their trap may be a new bond beside it. Some starts at −1 moved metals, an O or the H by 1 to 3 Å to make room for one, and how fast such a form arises is unknown. The learned potential followed up only the first round of those starts, and only where that gave a new or lower form. A hop moves an O or H by over 1.5 Å to another site, or changes what an H is bonded to. It keeps any trapped electrons at every minimum and saddle on its way, and in r²SCAN has a barrier back of at least 0.15 eV. Its barrier is r²SCAN's highest saddle over the start, with no zero-point energy or correction for images. Where it has several, those within 0.1 eV of that one were tested too, and some lower ones, as where its prefactor is large. Its rate adds the waiting time over any of them that lengthens the wait by a quarter or more in some method. An untested one may still be the slowest. A rate is along that one way, and counts no time in any minimum but the start. A hop's end may fall further. A single hop may be undone, so these aren't the activation energies of diffusion. A hop is a site's lowest of its sort in r²SCAN, even where the defect would sooner ionise. A site has no value where none of that sort was converged, and may have none where its search suggests a lower one, so those that have one needn't be typical. Nor has it one in a method in which the hop is shallow, with a filled level at its start or a counted saddle over the conduction edge or within 0.3 eV of it. Two sites of a cell that give the same values, as where they lead to one form, count once. The methods share their sites, so they can agree on a difference that is only the sites' scatter, and the margin is only about one standard error of a difference. A random sample of defects was repeated, across some tens of amorphous oxides of In or Sn with various other cations. Against the RPA at the same structures, 227 barriers differed by 14% of their mean in r²SCAN, 8% in HSE06, 7% in DD-PBE0 and 18% in HISS (root mean squares). On average r²SCAN's were 7% lower, and HISS's 7% higher. The following tests are of the same methods in amorphous In–Ga–Zn oxides, and not in this film. Converged again in cells eight times as large, in r²SCAN at the lower cutoff, 61 barriers moved by 0.10 eV (root mean square; 12% of their mean), and most where the defect rearranges the film widely. Nine more had saddles whose filled level lay over r²SCAN's conduction edge or within 0.3 eV of it, and at least four of those ionised. Even with their electrons kept at the defect, the nine fell by 25% on average (17% in HSE06 at those structures), and two by over 75%. Nothing that this method gives for defects in this film has been checked against measurements. Against six measured amorphous oxides with Sn or Mg, HSE06's gaps were on average 31% too narrow, and HISS's and DD-PBE0's 12 and 15% off (root mean squares). What follows is of the same method in oxides of In, Ga and Zn alone. We found no measured barrier or rate that is known to be this defect's, so these values are unchecked. Models of films' anneals and transistors' drift that were built on like calculations have missed their tests against measurements."}], "members": [{"member": "In₂O₃, in cells of 150 atoms, cooled at 30 K/ps", "note": "Over 8 of 12 sites, with a standard error of about 0.19. In r²SCAN the defect would probably ionise first at 4 of them.", "r²SCAN": 1.26, "HSE06": 1.27, "DD-PBE0": 1.27, "HISS": 1.36, "HSE06, relaxed": 1.27}, {"member": "In:W = 5:1, in cells of 165 atoms, cooled at 30 K/ps", "note": "Over 10 of 12 sites, with a standard error of about 0.23. In r²SCAN the defect would probably ionise first at 1 of them.", "r²SCAN": 1.22, "HSE06": 1.26, "DD-PBE0": 1.26, "HISS": 1.35, "HSE06, relaxed": 1.25}], "agreement": {"margin": 0.33, "all methods": {"on_each_member's_sign": {"agree": 2, "disagree": 0}, "on_each_pair's_order": {"agree": 0, "disagree": 0, "too_close_to_tell": 1}}, "HSE06 against r²SCAN": {"on_each_member's_sign": {"agree": 2, "disagree": 0}, "on_each_pair's_order": {"agree": 0, "disagree": 0, "too_close_to_tell": 1}, "mean_difference": 0.025, "mean_absolute_difference_as_percent_of_the_mean_size": 2.0, "mean_absolute_difference_in_changes_between_members_as_percent_of_their_mean_size": null}, "DD-PBE0 against r²SCAN": {"on_each_member's_sign": {"agree": 2, "disagree": 0}, "on_each_pair's_order": {"agree": 0, "disagree": 0, "too_close_to_tell": 1}, "mean_difference": 0.025, "mean_absolute_difference_as_percent_of_the_mean_size": 2.0, "mean_absolute_difference_in_changes_between_members_as_percent_of_their_mean_size": null}, "HISS against r²SCAN": {"on_each_member's_sign": {"agree": 2, "disagree": 0}, "on_each_pair's_order": {"agree": 0, "disagree": 0, "too_close_to_tell": 1}, "mean_difference": 0.115, "mean_absolute_difference_as_percent_of_the_mean_size": 9.3, "mean_absolute_difference_in_changes_between_members_as_percent_of_their_mean_size": null}, "HSE06, relaxed against r²SCAN": {"on_each_member's_sign": {"agree": 2, "disagree": 0}, "on_each_pair's_order": {"agree": 0, "disagree": 0, "too_close_to_tell": 1}, "mean_difference": 0.02, "mean_absolute_difference_as_percent_of_the_mean_size": 1.6, "mean_absolute_difference_in_changes_between_members_as_percent_of_their_mean_size": null}}}, {"quantity": "the mean over sites of log10 of the rate per second of the lowest hop found at charge +1 (H moves among the metals), at 400 °C", "methods_and_checks": [{"for": ["In₂O₃, in cells of 150 atoms, cooled at 30 K/ps"], "about": "Plane-wave PAW DFT, in periodic amorphous cells of 52 to 72 metal atoms that a learned potential quenched and r²SCAN relaxed. r²SCAN found the structures, and the hybrids are single points there. DD-PBE0 has 1/ε∞ of exact exchange, and HISS is a double range-separated hybrid. \"HSE06, relaxed\" is no single point, but has each structure converged again in HSE06. At each charge DFT relaxed starting structures about the site, and for a full shell that stayed there a learned potential proposed more. The lowest form at the site was taken, which needn't be the lowest in the cell. Where hops were searched, it then settled, step by step, into any lower minimum that it reaches with its electrons kept, either over less than 0.2 eV or, if that minimum is no hop away, by a way no higher than its lowest hop. Values are for the settled form unless they say otherwise. Only forms with the H on metal were searched, and a hydroxyl beside trapped electrons may lie lower, as one did by 1.1 eV in r²SCAN in a cell of amorphous SnO₂. Further electrons count as the defect's if a metal within 4.2 Å of the H has a good share of them, so their trap may be a new bond beside it. Some starts at −1 moved metals, an O or the H by 1 to 3 Å to make room for one, and how fast such a form arises is unknown. The learned potential followed up only the first round of those starts, and only where that gave a new or lower form. A hop moves an O or H by over 1.5 Å to another site, or changes what an H is bonded to. It keeps any trapped electrons at every minimum and saddle on its way, and in r²SCAN has a barrier back of at least 0.15 eV. Its barrier is r²SCAN's highest saddle over the start, with no zero-point energy or correction for images. Where it has several, those within 0.1 eV of that one were tested too, and some lower ones, as where its prefactor is large. Its rate adds the waiting time over any of them that lengthens the wait by a quarter or more in some method. An untested one may still be the slowest. A rate is along that one way, and counts no time in any minimum but the start. A hop's end may fall further. A single hop may be undone, so these aren't the activation energies of diffusion. A hop is a site's lowest of its sort in r²SCAN, even where the defect would sooner ionise. A site has no value where none of that sort was converged, and may have none where its search suggests a lower one, so those that have one needn't be typical. Nor has it one in a method in which the hop is shallow, with a filled level at its start or a counted saddle over the conduction edge or within 0.3 eV of it. Rates are from harmonic transition-state theory with quantum modes and no thermal expansion, times Skodje and Truhlar's tunnelling factor for a parabolic barrier. A prefactor is one saddle's rate divided by exp(−barrier/kT), so it includes the zero-point energy, which the barrier leaves out. Every method's rate has r²SCAN's prefactor, in which any other mode within 15 cm⁻¹ of zero counts as 15. Two sites of a cell that give the same values, as where they lead to one form, count once. The methods share their sites, so they can agree on a difference that is only the sites' scatter, and the margin is only about one standard error of a difference. A random sample of defects was repeated, across some tens of amorphous oxides of In or Sn with various other cations. Against the RPA at the same structures, 227 barriers differed by 14% of their mean in r²SCAN, 8% in HSE06, 7% in DD-PBE0 and 18% in HISS (root mean squares). On average r²SCAN's were 7% lower, and HISS's 7% higher. The following tests are of the same methods in amorphous In–Ga–Zn oxides, and not in this film. Converged again in cells eight times as large, in r²SCAN at the lower cutoff, 61 barriers moved by 0.10 eV (root mean square; 12% of their mean), and most where the defect rearranges the film widely. Nine more had saddles whose filled level lay over r²SCAN's conduction edge or within 0.3 eV of it, and at least four of those ionised. Even with their electrons kept at the defect, the nine fell by 25% on average (17% in HSE06 at those structures), and two by over 75%. Nothing that this method gives for defects in this film has been checked against measurements. Against six measured amorphous oxides with Sn or Mg, HSE06's gaps were on average 31% too narrow, and HISS's and DD-PBE0's 12 and 15% off (root mean squares). What follows is of the same method in oxides of In, Ga and Zn alone. We found no measured barrier or rate that is known to be this defect's, so these values are unchecked. Models of films' anneals and transistors' drift that were built on like calculations have missed their tests against measurements."}, {"for": ["In:W = 5:1, in cells of 165 atoms, cooled at 30 K/ps"], "about": "Plane-wave PAW DFT, in periodic amorphous cells of 52 to 72 metal atoms that a learned potential quenched and r²SCAN relaxed. r²SCAN found the structures, and the hybrids are single points there. DD-PBE0 has 1/ε∞ of exact exchange, and HISS is a double range-separated hybrid. \"HSE06, relaxed\" is no single point, but has each structure converged again in HSE06. At each charge DFT relaxed starting structures about the site, and for a full shell that stayed there a learned potential proposed more. The lowest form at the site was taken, which needn't be the lowest in the cell. Where hops were searched, it then settled, step by step, into any lower minimum that it reaches with its electrons kept, either over less than 0.2 eV or, if that minimum is no hop away, by a way no higher than its lowest hop. Values are for the settled form unless they say otherwise. No search was made for single electrons on one or two W ions, which r²SCAN may not hold. Only forms with the H on metal were searched, and a hydroxyl beside trapped electrons may lie lower, as one did by 1.1 eV in r²SCAN in a cell of amorphous SnO₂. Further electrons count as the defect's if a metal within 4.2 Å of the H has a good share of them, so their trap may be a new bond beside it. Some starts at −1 moved metals, an O or the H by 1 to 3 Å to make room for one, and how fast such a form arises is unknown. The learned potential followed up only the first round of those starts, and only where that gave a new or lower form. A hop moves an O or H by over 1.5 Å to another site, or changes what an H is bonded to. It keeps any trapped electrons at every minimum and saddle on its way, and in r²SCAN has a barrier back of at least 0.15 eV. Its barrier is r²SCAN's highest saddle over the start, with no zero-point energy or correction for images. Where it has several, those within 0.1 eV of that one were tested too, and some lower ones, as where its prefactor is large. Its rate adds the waiting time over any of them that lengthens the wait by a quarter or more in some method. An untested one may still be the slowest. A rate is along that one way, and counts no time in any minimum but the start. A hop's end may fall further. A single hop may be undone, so these aren't the activation energies of diffusion. A hop is a site's lowest of its sort in r²SCAN, even where the defect would sooner ionise. A site has no value where none of that sort was converged, and may have none where its search suggests a lower one, so those that have one needn't be typical. Nor has it one in a method in which the hop is shallow, with a filled level at its start or a counted saddle over the conduction edge or within 0.3 eV of it. Rates are from harmonic transition-state theory with quantum modes and no thermal expansion, times Skodje and Truhlar's tunnelling factor for a parabolic barrier. A prefactor is one saddle's rate divided by exp(−barrier/kT), so it includes the zero-point energy, which the barrier leaves out. Every method's rate has r²SCAN's prefactor, in which any other mode within 15 cm⁻¹ of zero counts as 15. Two sites of a cell that give the same values, as where they lead to one form, count once. The methods share their sites, so they can agree on a difference that is only the sites' scatter, and the margin is only about one standard error of a difference. A random sample of defects was repeated, across some tens of amorphous oxides of In or Sn with various other cations. Against the RPA at the same structures, 227 barriers differed by 14% of their mean in r²SCAN, 8% in HSE06, 7% in DD-PBE0 and 18% in HISS (root mean squares). On average r²SCAN's were 7% lower, and HISS's 7% higher. The following tests are of the same methods in amorphous In–Ga–Zn oxides, and not in this film. Converged again in cells eight times as large, in r²SCAN at the lower cutoff, 61 barriers moved by 0.10 eV (root mean square; 12% of their mean), and most where the defect rearranges the film widely. Nine more had saddles whose filled level lay over r²SCAN's conduction edge or within 0.3 eV of it, and at least four of those ionised. Even with their electrons kept at the defect, the nine fell by 25% on average (17% in HSE06 at those structures), and two by over 75%. Nothing that this method gives for defects in this film has been checked against measurements. Against six measured amorphous oxides with Sn or Mg, HSE06's gaps were on average 31% too narrow, and HISS's and DD-PBE0's 12 and 15% off (root mean squares). What follows is of the same method in oxides of In, Ga and Zn alone. We found no measured barrier or rate that is known to be this defect's, so these values are unchecked. Models of films' anneals and transistors' drift that were built on like calculations have missed their tests against measurements."}], "members": [{"member": "In₂O₃, in cells of 150 atoms, cooled at 30 K/ps", "note": "Over 8 of 12 sites, with a standard error of about 1.41. In r²SCAN the defect would probably ionise first at 4 of them.", "r²SCAN": 3.8, "HSE06": 3.7, "DD-PBE0": 3.7, "HISS": 3.0, "HSE06, relaxed": 3.7}, {"member": "In:W = 5:1, in cells of 165 atoms, cooled at 30 K/ps", "note": "Over 10 of 12 sites, with a standard error of about 1.54. In r²SCAN the defect would probably ionise first at 1 of them.", "r²SCAN": 4.4, "HSE06": 4.1, "DD-PBE0": 4.0, "HISS": 3.3, "HSE06, relaxed": 4.1}], "agreement": {"margin": 2.18, "all methods": {"on_each_member's_sign": {"agree": 2, "disagree": 0}, "on_each_pair's_order": {"agree": 0, "disagree": 0, "too_close_to_tell": 1}}, "HSE06 against r²SCAN": {"on_each_member's_sign": {"agree": 2, "disagree": 0}, "on_each_pair's_order": {"agree": 0, "disagree": 0, "too_close_to_tell": 1}, "mean_difference": -0.2, "mean_absolute_difference_as_percent_of_the_mean_size": 4.9, "mean_absolute_difference_in_changes_between_members_as_percent_of_their_mean_size": null}, "DD-PBE0 against r²SCAN": {"on_each_member's_sign": {"agree": 2, "disagree": 0}, "on_each_pair's_order": {"agree": 0, "disagree": 0, "too_close_to_tell": 1}, "mean_difference": -0.25, "mean_absolute_difference_as_percent_of_the_mean_size": 6.1, "mean_absolute_difference_in_changes_between_members_as_percent_of_their_mean_size": null}, "HISS against r²SCAN": {"on_each_member's_sign": {"agree": 2, "disagree": 0}, "on_each_pair's_order": {"agree": 0, "disagree": 0, "too_close_to_tell": 1}, "mean_difference": -0.95, "mean_absolute_difference_as_percent_of_the_mean_size": 23.2, "mean_absolute_difference_in_changes_between_members_as_percent_of_their_mean_size": null}, "HSE06, relaxed against r²SCAN": {"on_each_member's_sign": {"agree": 2, "disagree": 0}, "on_each_pair's_order": {"agree": 0, "disagree": 0, "too_close_to_tell": 1}, "mean_difference": -0.2, "mean_absolute_difference_as_percent_of_the_mean_size": 4.9, "mean_absolute_difference_in_changes_between_members_as_percent_of_their_mean_size": null}}}]}